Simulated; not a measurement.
{"material": "Na in Au at 400 K", "family": "solutes at the grain boundaries of liners, plugs and other chip metals", "design": {"metal": "Au", "solute": "Na", "kelvin": 400}, "subject": "A solute's segregation to high-angle grain boundaries of a metal", "method": "The DFT code: r²SCAN with PAW at 420 eV and Gaussian smearing of 0.2 eV, extrapolated to none, with spin where the host is Co, and a starting spin on solutes that may keep one. One solute lies in a crystal of 96 to 128 atoms, or at one of three high-angle boundaries in a periodic bicrystal of 80 to 112. The learned potential PET-OMat (or PET-MAD, for Ti, and for O and F in Co, Mo and W) picks up to four sites at each, and DFT relaxes them. The boundaries' widths, the harmonic vibrations and the thermal expansion come from such a potential. White and Coghlan's isotherm combines the sites. Each energy is corrected, from DFT's stress, for the strain that the cell would release if the grain could swell or the boundary widen. The boundary's stiffness is the potential's.", "check_against_measurements": {"summary": "No usable free energy of one solute was found measured in any of these metals, so the checks are on others. On fourteen pairs in Cu, Ni, Al, Pt and Nb, the change between two solutes was 0.28 eV off, against 0.46 for predicting no change, and on ten in Fe it was 0.55 against 0.35, mostly since P and S were 1.1 and 0.7 eV too strong, with nearly every large change in the right direction. The measured values were about 0.6 of ours, so the error grows with the strength. Four pairs in hcp metals were checked, which is too few for a verdict. Ca and Y in Mg (−0.37 and −0.25 eV) were near the −0.32 and −0.27 that we derived from single boundaries' profiles (Mouhib 2024, whose own value from the peak is about −0.16, and Robson 2016). Co and Cr in Zr were too strong by 1.2 and 0.5 eV, against tracer diffusion's −0.07 and 0 (Corvalán Moya 2007), and the cause is unchecked. In an as-grown Ru film, which needn't be at equilibrium, one impurity that segregates in our calculation wasn't enriched at the boundaries (Wang and co-workers). Nothing checks the deepest site or the added volume, and the clean boundaries' energies, which the reports print, failed a check against hot metals, by threefold in W and Mo.", "properties": {"free energy of segregation to the boundaries": {"bar": "unchecked", "least_change_taken_as_resolved": "0.7 eV"}}, "failed": {"a clean boundary's energy": "an error in a change of 0.60 in the logarithm, against a bar of 0.30 and 0.50 for predicting no change"}}, "limits": "Three ordered boundaries stand for a polycrystal's. The sites fill independently, so solutes neither attract nor repel one another, beyond their own images 5 to 10 Å away. Whether the solute would dissolve or precipitate isn't tested. A site is set aside if the boundary rebuilds around it and stays so without the solute. In the small cell one grain can slide about 1 Å towards a solute. Such sites are kept, and their number is rough. A solute with no preference comes out near −0.05 eV, since the sites that are counted can make several monolayers. The boundaries in Ti, hcp Co and Au include twins or other boundaries of low energy, since some that are more general rebuild in the potential. r²SCAN in the DFT code gives hcp Co a fault of −75 mJ/m², against a measured 27 (Korner 1983), and magnetises Pd, which is held nonmagnetic here. The causes are unchecked. A solute with spin starts from one state in each cell, and no lower one is sought. In test cells of non-magnetic metals, of which only Cu's had a grain boundary, other starts lowered none by more than 0.13 eV, except Co in Au (0.7 eV). At the twist boundaries of Ti and hcp Co, the k-mesh lacks some of the cell's symmetry along its long axis, which the DFT code may warn of. The effect wasn't measured.", "values": [{"property": "volume that one dissolved atom adds", "value": 1.019, "unit": "Å³"}, {"property": "free energy of segregation to the boundaries", "value": -0.236, "unit": "eV"}, {"property": "segregation energy at the deepest site that was calculated", "value": -0.245, "unit": "eV"}], "free_energy_of_segregation_eV_by_kelvin": {"400": -0.236, "500": -0.246, "600": -0.261, "700": -0.279, "800": -0.298, "900": -0.318}, "report": "Au is fcc here, with a = 4.124 Å and a bulk modulus of 153 GPa.\nIn the grain, Na (in place of one Au, 12 neighbours at 2.93 Å and the next at 4.10) changes the volume by +1.02 Å³, or +6% of one Au atom's. The learned potential PET-OMat relaxed that cell, and r²SCAN's forces on it were too small to ask for a further step.\nThe energy to move one Na from the grain to each site, without vibrations, so that a negative one attracts it. The learned potential PET-OMat picked and first relaxed these sites, and r²SCAN in the DFT code relaxed them further wherever its forces asked for that. A site's number names a place in that clean boundary, and is the same for every solute in this metal. Its count can take in other sites that are nearly alike.\n  Σ9(221) tilt, clean 0.28 J/m² at 0 K:\n    -0.24 eV, counted as 7.8 sites/nm² (in place of one Au, 0.5 Å from site 3, with like sites only 2.92 Å apart, 11 neighbours at 2.77–3.26 Å and the next at 3.60)\n    -0.18 eV, counted as 3.9 sites/nm² (in place of one Au, 0.1 Å from site 10, with like sites only 2.92 Å apart, 12 neighbours at 2.84–2.97 Å and the next at 3.98)\n    -0.02 eV, counted as 3.9 sites/nm² (in place of one Au, 0.1 Å from site 8, with like sites only 2.91 Å apart, 12 neighbours at 2.90–3.01 Å and the next at 3.94)\n  Σ11(113) tilt, clean 0.12 J/m² at 0 K:\n    -0.09 eV, counted as 7.1 sites/nm² (in place of one Au, 0.1 Å from site 3, with like sites only 2.92 Å apart, 12 neighbours at 2.92–3.04 Å and the next at 4.06)\n    -0.03 eV, counted as 21.3 sites/nm² (in place of one Au, 0.0 Å from site 4, with like sites only 2.86 Å apart, 12 neighbours at 2.88–2.97 Å and the next at 4.02)\n    +0.01 eV, counted as 14.2 sites/nm² (in place of one Au, 0.1 Å from site 1, with like sites only 2.75 Å apart, 11 neighbours at 2.75–2.99 Å and the next at 3.92)\n  Σ5(100) twist, clean 0.32 J/m² at 0 K:\n    -0.21 eV, counted as 4.7 sites/nm² (in place of one Au, 0.1 Å from site 2, 12 neighbours at 3.01–3.07 Å and the next at 3.99)\n    -0.08 eV, counted as 18.8 sites/nm² (in place of one Au, 0.1 Å from site 3, 12 neighbours at 2.86–3.09 Å and the next at 3.96)\n    -0.01 eV, counted as 18.8 sites/nm² (in place of one Au, 0.4 Å from site 1, with like sites only 2.70 Å apart, 11 neighbours at 2.75–3.21 Å and the next at 3.56)\n    Sites set aside, since the metal stayed rebuilt in the potential once the solute was gone: 2.\nTo the three boundaries together, at 400 K and a quarter of a monolayer, the free energy of segregation is -0.24 eV. It would be -0.17 without the vibrations and thermal expansion, which are the learned potential's, on the structures that it relaxed.\nThe isotherm gives every solute a lone atom's energy, even on neighbouring sites. If only every second one could fill where like sites are marked as close, and no site but those listed, the free energy would be -0.19 eV.", "cells": [{"cell": "clean grain", "dft_version": "0.2.0", "k_mesh": [6, 6, 6], "energy_eV": -1421658.4147126144, "stress_GPa": [[-0.0061, 0.0, 0.0], [0.0, -0.0061, 0.0], [0.0, 0.0, -0.0061]], "total_site_moment_bohr_magnetons": 0.0, "start_made_by": "the ideal lattice", "start_angstrom": {"symbols": ["Au", "Au", "Au", "Au", "Au", "Au", "Au", "Au", "Au", "Au", "Au", "Au", "Au", "Au", "Au", "Au", "Au", "Au", "Au", "Au", "Au", "Au", "Au", "Au", "Au", "Au", "Au", "Au", "Au", "Au", "Au", "Au", "Au", "Au", "Au", "Au", "Au", "Au", "Au", "Au", "Au", "Au", "Au", "Au", "Au", "Au", "Au", "Au", "Au", "Au", "Au", "Au", "Au", "Au", "Au", "Au", "Au", "Au", "Au", "Au", "Au", "Au", "Au", "Au", "Au", "Au", "Au", "Au", "Au", "Au", "Au", "Au", "Au", "Au", "Au", "Au", "Au", "Au", "Au", "Au", "Au", "Au", "Au", "Au", "Au", "Au", "Au", "Au", "Au", "Au", "Au", "Au", "Au", "Au", "Au", "Au", "Au", "Au", "Au", "Au", "Au", "Au", "Au", "Au", "Au", "Au", "Au", "Au"], "cell": [[12.3729, 0.0, 0.0], [0.0, 12.3729, 0.0], [0.0, 0.0, 12.3729]], "positions": [[0.0, 0.0, 0.0], [0.0, 2.06215, 2.06215], [2.06215, 0.0, 2.06215], [2.06215, 2.06215, 0.0], [0.0, 0.0, 4.1243], [0.0, 2.06215, 6.18645], [2.06215, 0.0, 6.18645], [2.06215, 2.06215, 4.1243], [0.0, 0.0, 8.2486], [0.0, 2.06215, 10.31075], [2.06215, 0.0, 10.31075], [2.06215, 2.06215, 8.2486], [0.0, 4.1243, 0.0], [0.0, 6.18645, 2.06215], [2.06215, 4.1243, 2.06215], [2.06215, 6.18645, 0.0], [0.0, 4.1243, 4.1243], [0.0, 6.18645, 6.18645], [2.06215, 4.1243, 6.18645], [2.06215, 6.18645, 4.1243], [0.0, 4.1243, 8.2486], [0.0, 6.18645, 10.31075], [2.06215, 4.1243, 10.31075], [2.06215, 6.18645, 8.2486], [0.0, 8.2486, 0.0], [0.0, 10.31075, 2.06215], [2.06215, 8.2486, 2.06215], [2.06215, 10.31075, 0.0], [0.0, 8.2486, 4.1243], [0.0, 10.31075, 6.18645], [2.06215, 8.2486, 6.18645], [2.06215, 10.31075, 4.1243], [0.0, 8.2486, 8.2486], [0.0, 10.31075, 10.31075], [2.06215, 8.2486, 10.31075], [2.06215, 10.31075, 8.2486], [4.1243, 0.0, 0.0], [4.1243, 2.06215, 2.06215], [6.18645, 0.0, 2.06215], [6.18645, 2.06215, 0.0], [4.1243, 0.0, 4.1243], [4.1243, 2.06215, 6.18645], [6.18645, 0.0, 6.18645], [6.18645, 2.06215, 4.1243], [4.1243, 0.0, 8.2486], [4.1243, 2.06215, 10.31075], [6.18645, 0.0, 10.31075], [6.18645, 2.06215, 8.2486], [4.1243, 4.1243, 0.0], [4.1243, 6.18645, 2.06215], [6.18645, 4.1243, 2.06215], [6.18645, 6.18645, 0.0], [4.1243, 4.1243, 4.1243], [4.1243, 6.18645, 6.18645], [6.18645, 4.1243, 6.18645], [6.18645, 6.18645, 4.1243], [4.1243, 4.1243, 8.2486], [4.1243, 6.18645, 10.31075], [6.18645, 4.1243, 10.31075], [6.18645, 6.18645, 8.2486], [4.1243, 8.2486, 0.0], [4.1243, 10.31075, 2.06215], [6.18645, 8.2486, 2.06215], [6.18645, 10.31075, 0.0], [4.1243, 8.2486, 4.1243], [4.1243, 10.31075, 6.18645], [6.18645, 8.2486, 6.18645], [6.18645, 10.31075, 4.1243], [4.1243, 8.2486, 8.2486], [4.1243, 10.31075, 10.31075], [6.18645, 8.2486, 10.31075], [6.18645, 10.31075, 8.2486], [8.2486, 0.0, 0.0], [8.2486, 2.06215, 2.06215], [10.31075, 0.0, 2.06215], [10.31075, 2.06215, 0.0], [8.2486, 0.0, 4.1243], [8.2486, 2.06215, 6.18645], [10.31075, 0.0, 6.18645], [10.31075, 2.06215, 4.1243], [8.2486, 0.0, 8.2486], [8.2486, 2.06215, 10.31075], [10.31075, 0.0, 10.31075], [10.31075, 2.06215, 8.2486], [8.2486, 4.1243, 0.0], [8.2486, 6.18645, 2.06215], [10.31075, 4.1243, 2.06215], [10.31075, 6.18645, 0.0], [8.2486, 4.1243, 4.1243], [8.2486, 6.18645, 6.18645], [10.31075, 4.1243, 6.18645], [10.31075, 6.18645, 4.1243], [8.2486, 4.1243, 8.2486], [8.2486, 6.18645, 10.31075], [10.31075, 4.1243, 10.31075], [10.31075, 6.18645, 8.2486], [8.2486, 8.2486, 0.0], [8.2486, 10.31075, 2.06215], [10.31075, 8.2486, 2.06215], [10.31075, 10.31075, 0.0], [8.2486, 8.2486, 4.1243], [8.2486, 10.31075, 6.18645], [10.31075, 8.2486, 6.18645], [10.31075, 10.31075, 4.1243], [8.2486, 8.2486, 8.2486], [8.2486, 10.31075, 10.31075], [10.31075, 8.2486, 10.31075], [10.31075, 10.31075, 8.2486]]}, "relaxed_by_dft_angstrom": {"symbols": ["Au", "Au", "Au", "Au", "Au", "Au", "Au", "Au", "Au", "Au", "Au", "Au", "Au", "Au", "Au", "Au", "Au", "Au", "Au", "Au", "Au", "Au", "Au", "Au", "Au", "Au", "Au", "Au", "Au", "Au", "Au", "Au", "Au", "Au", "Au", "Au", "Au", "Au", "Au", "Au", "Au", "Au", "Au", "Au", "Au", "Au", "Au", "Au", "Au", "Au", "Au", "Au", "Au", "Au", "Au", "Au", "Au", "Au", "Au", "Au", "Au", "Au", "Au", "Au", "Au", "Au", "Au", "Au", "Au", "Au", "Au", "Au", "Au", "Au", "Au", "Au", "Au", "Au", "Au", "Au", "Au", "Au", "Au", "Au", "Au", "Au", "Au", "Au", "Au", "Au", "Au", "Au", "Au", "Au", "Au", "Au", "Au", "Au", "Au", "Au", "Au", "Au", "Au", "Au", "Au", "Au", "Au", "Au"], "cell": [[12.3729, 0.0, 0.0], [0.0, 12.3729, 0.0], [0.0, 0.0, 12.3729]], "positions": [[0.0, 0.0, 0.0], [0.0, 2.06215, 2.06215], [2.06215, 0.0, 2.06215], [2.06215, 2.06215, 0.0], [0.0, 0.0, 4.1243], [0.0, 2.06215, 6.18645], [2.06215, 0.0, 6.18645], [2.06215, 2.06215, 4.1243], [0.0, 0.0, 8.2486], [0.0, 2.06215, 10.31075], [2.06215, 0.0, 10.31075], [2.06215, 2.06215, 8.2486], [0.0, 4.1243, 0.0], [0.0, 6.18645, 2.06215], [2.06215, 4.1243, 2.06215], [2.06215, 6.18645, 0.0], [0.0, 4.1243, 4.1243], [0.0, 6.18645, 6.18645], [2.06215, 4.1243, 6.18645], [2.06215, 6.18645, 4.1243], [0.0, 4.1243, 8.2486], [0.0, 6.18645, 10.31075], [2.06215, 4.1243, 10.31075], [2.06215, 6.18645, 8.2486], [0.0, 8.2486, 0.0], [0.0, 10.31075, 2.06215], [2.06215, 8.2486, 2.06215], [2.06215, 10.31075, 0.0], [0.0, 8.2486, 4.1243], [0.0, 10.31075, 6.18645], [2.06215, 8.2486, 6.18645], [2.06215, 10.31075, 4.1243], [0.0, 8.2486, 8.2486], [0.0, 10.31075, 10.31075], [2.06215, 8.2486, 10.31075], [2.06215, 10.31075, 8.2486], [4.1243, 0.0, 0.0], [4.1243, 2.06215, 2.06215], [6.18645, 0.0, 2.06215], [6.18645, 2.06215, 0.0], [4.1243, 0.0, 4.1243], [4.1243, 2.06215, 6.18645], [6.18645, 0.0, 6.18645], [6.18645, 2.06215, 4.1243], [4.1243, 0.0, 8.2486], [4.1243, 2.06215, 10.31075], [6.18645, 0.0, 10.31075], [6.18645, 2.06215, 8.2486], [4.1243, 4.1243, 0.0], [4.1243, 6.18645, 2.06215], [6.18645, 4.1243, 2.06215], [6.18645, 6.18645, 0.0], [4.1243, 4.1243, 4.1243], [4.1243, 6.18645, 6.18645], [6.18645, 4.1243, 6.18645], [6.18645, 6.18645, 4.1243], [4.1243, 4.1243, 8.2486], [4.1243, 6.18645, 10.31075], [6.18645, 4.1243, 10.31075], [6.18645, 6.18645, 8.2486], [4.1243, 8.2486, 0.0], [4.1243, 10.31075, 2.06215], [6.18645, 8.2486, 2.06215], [6.18645, 10.31075, 0.0], [4.1243, 8.2486, 4.1243], [4.1243, 10.31075, 6.18645], [6.18645, 8.2486, 6.18645], [6.18645, 10.31075, 4.1243], [4.1243, 8.2486, 8.2486], [4.1243, 10.31075, 10.31075], [6.18645, 8.2486, 10.31075], [6.18645, 10.31075, 8.2486], [8.2486, 0.0, 0.0], [8.2486, 2.06215, 2.06215], [10.31075, 0.0, 2.06215], [10.31075, 2.06215, 0.0], [8.2486, 0.0, 4.1243], [8.2486, 2.06215, 6.18645], [10.31075, 0.0, 6.18645], [10.31075, 2.06215, 4.1243], [8.2486, 0.0, 8.2486], [8.2486, 2.06215, 10.31075], [10.31075, 0.0, 10.31075], [10.31075, 2.06215, 8.2486], [8.2486, 4.1243, 0.0], [8.2486, 6.18645, 2.06215], [10.31075, 4.1243, 2.06215], [10.31075, 6.18645, 0.0], [8.2486, 4.1243, 4.1243], [8.2486, 6.18645, 6.18645], [10.31075, 4.1243, 6.18645], [10.31075, 6.18645, 4.1243], [8.2486, 4.1243, 8.2486], [8.2486, 6.18645, 10.31075], [10.31075, 4.1243, 10.31075], [10.31075, 6.18645, 8.2486], [8.2486, 8.2486, 0.0], [8.2486, 10.31075, 2.06215], [10.31075, 8.2486, 2.06215], [10.31075, 10.31075, 0.0], [8.2486, 8.2486, 4.1243], [8.2486, 10.31075, 6.18645], [10.31075, 8.2486, 6.18645], [10.31075, 10.31075, 4.1243], [8.2486, 8.2486, 8.2486], [8.2486, 10.31075, 10.31075], [10.31075, 8.2486, 10.31075], [10.31075, 10.31075, 8.2486]]}}, {"cell": "grain with one Na", "site": "in place of one Au, 12 neighbours at 2.93 Å and the next at 4.10", "energy_from_the_grain_eV": 0.0, "k_mesh": [6, 6, 6], "energy_eV": -1409984.3465790283, "stress_GPa": [[-0.0883, -0.0, -0.0], [-0.0, -0.0883, -0.0], [-0.0, -0.0, -0.0883]], "total_site_moment_bohr_magnetons": 0.0, "start_made_by": "relaxation in the learned potential PET-OMat", "start_angstrom": {"symbols": ["Na", "Au", "Au", "Au", "Au", "Au", "Au", "Au", "Au", "Au", "Au", "Au", "Au", "Au", "Au", "Au", "Au", "Au", "Au", "Au", "Au", "Au", "Au", "Au", "Au", "Au", "Au", "Au", "Au", "Au", "Au", "Au", "Au", "Au", "Au", "Au", "Au", "Au", "Au", "Au", "Au", "Au", "Au", "Au", "Au", "Au", "Au", "Au", "Au", "Au", "Au", "Au", "Au", "Au", "Au", "Au", "Au", "Au", "Au", "Au", "Au", "Au", "Au", "Au", "Au", "Au", "Au", "Au", "Au", "Au", "Au", "Au", "Au", "Au", "Au", "Au", "Au", "Au", "Au", "Au", "Au", "Au", "Au", "Au", "Au", "Au", "Au", "Au", "Au", "Au", "Au", "Au", "Au", "Au", "Au", "Au", "Au", "Au", "Au", "Au", "Au", "Au", "Au", "Au", "Au", "Au", "Au", "Au"], "cell": [[12.3729, 0.0, 0.0], [0.0, 12.3729, 0.0], [0.0, 0.0, 12.3729]], "positions": [[0.001142, 0.002503, 0.005775], [0.001142, 2.071108, 2.07438], [2.069746, 0.002503, 2.07438], [2.069746, 2.071108, 0.005775], [0.001142, 0.002503, 4.105506], [0.001142, 2.056569, 6.192225], [2.055207, 0.002503, 6.192225], [2.06407, 2.065432, 4.130139], [0.001142, 0.002503, 8.278944], [0.001142, 2.071108, 10.310071], [2.069746, 0.002503, 10.310071], [2.06407, 2.065432, 8.254312], [0.001142, 4.102234, 0.005775], [0.001142, 6.188953, 2.059841], [2.06407, 4.126867, 2.068704], [2.055207, 6.188953, 0.005775], [0.001142, 4.141231, 4.144503], [0.001142, 6.188953, 6.192225], [2.065138, 4.12485, 6.192225], [2.065138, 6.188953, 4.128122], [0.001142, 4.141231, 8.239948], [0.001142, 6.188953, 10.324609], [2.06407, 4.126867, 10.315747], [2.065138, 6.188953, 8.256328], [0.001142, 8.275672, 0.005775], [0.001142, 10.306799, 2.07438], [2.06407, 8.25104, 2.068704], [2.069746, 10.306799, 0.005775], [0.001142, 8.236676, 4.144503], [0.001142, 10.321337, 6.192225], [2.065138, 8.253056, 6.192225], [2.06407, 10.312475, 4.130139], [0.001142, 8.236676, 8.239948], [0.001142, 10.306799, 10.310071], [2.06407, 8.25104, 10.315747], [2.06407, 10.312475, 8.254312], [4.100873, 0.002503, 0.005775], [4.125505, 2.065432, 2.068704], [6.187592, 0.002503, 2.059841], [6.187592, 2.056569, 0.005775], [4.139869, 0.002503, 4.144503], [4.123489, 2.0665, 6.192225], [6.187592, 0.002503, 6.192225], [6.187592, 2.0665, 4.128122], [4.139869, 0.002503, 8.239948], [4.125505, 2.065432, 10.315747], [6.187592, 0.002503, 10.324609], [6.187592, 2.0665, 8.256328], [4.139869, 4.141231, 0.005775], [4.123489, 6.188953, 2.069772], [6.187592, 4.12485, 2.069772], [6.187592, 6.188953, 0.005775], [4.125441, 4.126803, 4.130075], [4.125193, 6.188953, 6.192225], [6.187592, 4.126555, 6.192225], [6.187592, 6.188953, 4.129827], [4.125441, 4.126803, 8.254375], [4.123489, 6.188953, 10.314679], [6.187592, 4.12485, 10.314679], [6.187592, 6.188953, 8.254623], [4.139869, 8.236676, 0.005775], [4.125505, 10.312475, 2.068704], [6.187592, 8.253056, 2.069772], [6.187592, 10.321337, 0.005775], [4.125441, 8.251103, 4.130075], [4.123489, 10.311407, 6.192225], [6.187592, 8.251351, 6.192225], [6.187592, 10.311407, 4.128122], [4.125441, 8.251103, 8.254375], [4.125505, 10.312475, 10.315747], [6.187592, 8.253056, 10.314679], [6.187592, 10.311407, 8.256328], [8.27431, 0.002503, 0.005775], [8.249678, 2.065432, 2.068704], [10.305437, 0.002503, 2.07438], [10.305437, 2.071108, 0.005775], [8.235314, 0.002503, 4.144503], [8.251694, 2.0665, 6.192225], [10.319976, 0.002503, 6.192225], [10.311113, 2.065432, 4.130139], [8.235314, 0.002503, 8.239948], [8.249678, 2.065432, 10.315747], [10.305437, 0.002503, 10.310071], [10.311113, 2.065432, 8.254312], [8.235314, 4.141231, 0.005775], [8.251694, 6.188953, 2.069772], [10.311113, 4.126867, 2.068704], [10.319976, 6.188953, 0.005775], [8.249742, 4.126803, 4.130075], [8.24999, 6.188953, 6.192225], [10.310045, 4.12485, 6.192225], [10.310045, 6.188953, 4.128122], [8.249742, 4.126803, 8.254375], [8.251694, 6.188953, 10.314679], [10.311113, 4.126867, 10.315747], [10.310045, 6.188953, 8.256328], [8.235314, 8.236676, 0.005775], [8.249678, 10.312475, 2.068704], [10.311113, 8.25104, 2.068704], [10.305437, 10.306799, 0.005775], [8.249742, 8.251103, 4.130075], [8.251694, 10.311407, 6.192225], [10.310045, 8.253056, 6.192225], [10.311113, 10.312475, 4.130139], [8.249742, 8.251103, 8.254375], [8.249678, 10.312475, 10.315747], [10.311113, 8.25104, 10.315747], [10.311113, 10.312475, 8.254312]]}, "relaxed_by_dft_angstrom": {"symbols": ["Na", "Au", "Au", "Au", "Au", "Au", "Au", "Au", "Au", "Au", "Au", "Au", "Au", "Au", "Au", "Au", "Au", "Au", "Au", "Au", "Au", "Au", "Au", "Au", "Au", "Au", "Au", "Au", "Au", "Au", "Au", "Au", "Au", "Au", "Au", "Au", "Au", "Au", "Au", "Au", "Au", "Au", "Au", "Au", "Au", "Au", "Au", "Au", "Au", "Au", "Au", "Au", "Au", "Au", "Au", "Au", "Au", "Au", "Au", "Au", "Au", "Au", "Au", "Au", "Au", "Au", "Au", "Au", "Au", "Au", "Au", "Au", "Au", "Au", "Au", "Au", "Au", "Au", "Au", "Au", "Au", "Au", "Au", "Au", "Au", "Au", "Au", "Au", "Au", "Au", "Au", "Au", "Au", "Au", "Au", "Au", "Au", "Au", "Au", "Au", "Au", "Au", "Au", "Au", "Au", "Au", "Au", "Au"], "cell": [[12.3729, 0.0, 0.0], [0.0, 12.3729, 0.0], [0.0, 0.0, 12.3729]], "positions": [[0.001142, 0.002503, 0.005775], [0.001142, 2.071108, 2.07438], [2.069746, 0.002503, 2.07438], [2.069746, 2.071108, 0.005775], [0.001142, 0.002503, 4.105506], [0.001142, 2.056569, 6.192225], [2.055208, 0.002503, 6.192225], [2.06407, 2.065432, 4.130139], [0.001142, 0.002503, 8.278944], [0.001142, 2.071108, 10.310071], [2.069746, 0.002503, 10.310071], [2.06407, 2.065432, 8.254312], [0.001142, 4.102234, 0.005775], [0.001142, 6.188953, 2.059841], [2.06407, 4.126867, 2.068704], [2.055208, 6.188953, 0.005775], [0.001142, 4.141231, 4.144503], [0.001142, 6.188953, 6.192225], [2.065138, 4.12485, 6.192225], [2.065138, 6.188953, 4.128122], [0.001142, 4.141231, 8.239948], [0.001142, 6.188953, 10.324609], [2.06407, 4.126867, 10.315747], [2.065138, 6.188953, 8.256328], [0.001142, 8.275672, 0.005775], [0.001142, 10.306799, 2.07438], [2.06407, 8.25104, 2.068704], [2.069746, 10.306799, 0.005775], [0.001142, 8.236676, 4.144503], [0.001142, 10.321337, 6.192225], [2.065138, 8.253056, 6.192225], [2.06407, 10.312475, 4.130139], [0.001142, 8.236676, 8.239948], [0.001142, 10.306799, 10.310071], [2.06407, 8.25104, 10.315747], [2.06407, 10.312475, 8.254312], [4.100873, 0.002503, 0.005775], [4.125505, 2.065432, 2.068704], [6.187592, 0.002503, 2.059841], [6.187592, 2.056569, 0.005775], [4.139869, 0.002503, 4.144503], [4.123489, 2.0665, 6.192225], [6.187592, 0.002503, 6.192225], [6.187592, 2.0665, 4.128122], [4.139869, 0.002503, 8.239948], [4.125505, 2.065432, 10.315747], [6.187592, 0.002503, 10.324609], [6.187592, 2.0665, 8.256328], [4.139869, 4.141231, 0.005775], [4.123489, 6.188953, 2.069772], [6.187592, 4.12485, 2.069772], [6.187592, 6.188953, 0.005775], [4.125442, 4.126803, 4.130075], [4.125194, 6.188953, 6.192225], [6.187592, 4.126555, 6.192225], [6.187592, 6.188953, 4.129827], [4.125442, 4.126803, 8.254375], [4.123489, 6.188953, 10.314679], [6.187592, 4.12485, 10.314679], [6.187592, 6.188953, 8.254623], [4.139869, 8.236676, 0.005775], [4.125505, 10.312475, 2.068704], [6.187592, 8.253056, 2.069772], [6.187592, 10.321337, 0.005775], [4.125442, 8.251103, 4.130075], [4.123489, 10.311407, 6.192225], [6.187592, 8.251351, 6.192225], [6.187592, 10.311407, 4.128122], [4.125442, 8.251103, 8.254375], [4.125505, 10.312475, 10.315747], [6.187592, 8.253056, 10.314679], [6.187592, 10.311407, 8.256328], [8.27431, 0.002503, 0.005775], [8.249678, 2.065432, 2.068704], [10.305437, 0.002503, 2.07438], [10.305437, 2.071108, 0.005775], [8.235314, 0.002503, 4.144503], [8.251695, 2.0665, 6.192225], [10.319976, 0.002503, 6.192225], [10.311113, 2.065432, 4.130139], [8.235314, 0.002503, 8.239948], [8.249678, 2.065432, 10.315747], [10.305437, 0.002503, 10.310071], [10.311113, 2.065432, 8.254312], [8.235314, 4.141231, 0.005775], [8.251695, 6.188953, 2.069772], [10.311113, 4.126867, 2.068704], [10.319976, 6.188953, 0.005775], [8.249742, 4.126803, 4.130075], [8.24999, 6.188953, 6.192225], [10.310045, 4.12485, 6.192225], [10.310045, 6.188953, 4.128122], [8.249742, 4.126803, 8.254375], [8.251695, 6.188953, 10.314679], [10.311113, 4.126867, 10.315747], [10.310045, 6.188953, 8.256328], [8.235314, 8.236676, 0.005775], [8.249678, 10.312475, 2.068704], [10.311113, 8.25104, 2.068704], [10.305437, 10.306799, 0.005775], [8.249742, 8.251103, 4.130075], [8.251695, 10.311407, 6.192225], [10.310045, 8.253056, 6.192225], [10.311113, 10.312475, 4.130139], [8.249742, 8.251103, 8.254375], [8.249678, 10.312475, 10.315747], [10.311113, 8.25104, 10.315747], [10.311113, 10.312475, 8.254312]]}}, {"cell": "clean Σ9(221) tilt boundary", "k_mesh": [4, 4, 2], "energy_eV": -1263693.6479817806, "stress_GPa": [[1.8215, -0.0, -0.0], [-0.0, 0.8446, -0.0224], [-0.0, -0.0224, 0.1522]], "total_site_moment_bohr_magnetons": 0.0, "start_made_by": "relaxation in the learned potential PET-OMat", "start_angstrom": {"symbols": ["Au", "Au", "Au", "Au", "Au", "Au", "Au", "Au", "Au", "Au", "Au", "Au", "Au", "Au", "Au", "Au", "Au", "Au", "Au", "Au", "Au", "Au", "Au", "Au", "Au", "Au", "Au", "Au", "Au", "Au", "Au", "Au", "Au", "Au", "Au", "Au", "Au", "Au", "Au", "Au", "Au", "Au", "Au", "Au", "Au", "Au", "Au", "Au", "Au", "Au", "Au", "Au", "Au", "Au", "Au", "Au", "Au", "Au", "Au", "Au", "Au", "Au", "Au", "Au", "Au", "Au", "Au", "Au", "Au", "Au", "Au", "Au", "Au", "Au", "Au", "Au", "Au", "Au", "Au", "Au", "Au", "Au", "Au", "Au", "Au", "Au", "Au", "Au", "Au", "Au", "Au", "Au", "Au", "Au", "Au", "Au"], "cell": [[8.748961, -0.0, -0.0], [-0.0, 8.748961, -0.0], [-0.0, 0.874896, 22.723757]], "positions": [[0.733412, 8.960013, 17.651786], [2.191572, 2.654693, 18.190773], [0.733412, 5.008933, 18.8799], [2.191572, 7.443583, 19.701152], [0.733412, 1.157521, 20.371398], [2.191572, 3.588873, 20.951993], [0.733412, 5.997183, 21.730097], [2.191572, 8.419217, 22.417087], [0.733412, 1.274692, 0.333305], [2.191572, 3.696726, 1.020296], [0.733412, 6.105035, 1.798399], [2.191572, 8.536388, 2.378995], [0.733412, 2.250326, 3.049241], [2.191572, 4.684976, 3.870492], [0.733412, 7.039216, 4.559619], [2.191572, 0.733896, 5.098607], [2.191572, 6.579051, 16.989356], [0.733412, 2.227644, 15.759791], [2.191572, 4.598527, 15.063931], [0.733412, 7.06246, 14.569688], [2.191572, 0.665099, 13.858661], [0.733412, 3.07793, 13.030464], [2.191572, 5.591557, 12.386317], [0.733412, 8.031318, 11.790418], [2.191572, 1.662591, 10.959975], [0.733412, 4.102352, 10.364076], [2.191572, 6.615979, 9.719929], [0.733412, 9.02881, 8.891731], [2.191572, 2.631449, 8.180705], [0.733412, 5.095382, 7.686462], [2.191572, 7.466265, 6.990602], [0.733412, 3.114858, 5.761037], [3.649732, 8.960013, 17.651786], [5.107893, 2.654693, 18.190773], [3.649732, 5.008933, 18.8799], [5.107893, 7.443583, 19.701152], [3.649732, 1.157521, 20.371398], [5.107893, 3.588873, 20.951993], [3.649732, 5.997183, 21.730097], [5.107893, 8.419217, 22.417087], [3.649732, 1.274692, 0.333305], [5.107893, 3.696726, 1.020296], [3.649732, 6.105035, 1.798399], [5.107893, 8.536388, 2.378995], [3.649732, 2.250326, 3.049241], [5.107893, 4.684976, 3.870492], [3.649732, 7.039216, 4.559619], [5.107893, 0.733896, 5.098607], [5.107893, 6.579051, 16.989356], [3.649732, 2.227644, 15.759791], [5.107893, 4.598527, 15.063931], [3.649732, 7.06246, 14.569688], [5.107893, 0.665099, 13.858661], [3.649732, 3.07793, 13.030464], [5.107893, 5.591557, 12.386317], [3.649732, 8.031318, 11.790418], [5.107893, 1.662591, 10.959975], [3.649732, 4.102352, 10.364076], [5.107893, 6.615979, 9.719929], [3.649732, 9.02881, 8.891731], [5.107893, 2.631449, 8.180705], [3.649732, 5.095382, 7.686462], [5.107893, 7.466265, 6.990602], [3.649732, 3.114858, 5.761037], [6.566053, 8.960013, 17.651786], [8.024213, 2.654693, 18.190773], [6.566053, 5.008933, 18.8799], [8.024213, 7.443583, 19.701152], [6.566053, 1.157521, 20.371398], [8.024213, 3.588873, 20.951993], [6.566053, 5.997183, 21.730097], [8.024213, 8.419217, 22.417087], [6.566053, 1.274692, 0.333305], [8.024213, 3.696726, 1.020296], [6.566053, 6.105035, 1.798399], [8.024213, 8.536388, 2.378995], [6.566053, 2.250326, 3.049241], [8.024213, 4.684976, 3.870492], [6.566053, 7.039216, 4.559619], [8.024213, 0.733896, 5.098607], [8.024213, 6.579051, 16.989356], [6.566053, 2.227644, 15.759791], [8.024213, 4.598527, 15.063931], [6.566053, 7.06246, 14.569688], [8.024213, 0.665099, 13.858661], [6.566053, 3.07793, 13.030464], [8.024213, 5.591557, 12.386317], [6.566053, 8.031318, 11.790418], [8.024213, 1.662591, 10.959975], [6.566053, 4.102352, 10.364076], [8.024213, 6.615979, 9.719929], [6.566053, 9.02881, 8.891731], [8.024213, 2.631449, 8.180705], [6.566053, 5.095382, 7.686462], [8.024213, 7.466265, 6.990602], [6.566053, 3.114858, 5.761037]]}, "relaxed_by_dft_angstrom": {"symbols": ["Au", "Au", "Au", "Au", "Au", "Au", "Au", "Au", "Au", "Au", "Au", "Au", "Au", "Au", "Au", "Au", "Au", "Au", "Au", "Au", "Au", "Au", "Au", "Au", "Au", "Au", "Au", "Au", "Au", "Au", "Au", "Au", "Au", "Au", "Au", "Au", "Au", "Au", "Au", "Au", "Au", "Au", "Au", "Au", "Au", "Au", "Au", "Au", "Au", "Au", "Au", "Au", "Au", "Au", "Au", "Au", "Au", "Au", "Au", "Au", "Au", "Au", "Au", "Au", "Au", "Au", "Au", "Au", "Au", "Au", "Au", "Au", "Au", "Au", "Au", "Au", "Au", "Au", "Au", "Au", "Au", "Au", "Au", "Au", "Au", "Au", "Au", "Au", "Au", "Au", "Au", "Au", "Au", "Au", "Au", "Au"], "cell": [[8.748961, 0.0, 0.0], [0.0, 8.748961, 0.0], [0.0, 0.874896, 22.723757]], "positions": [[0.733412, 8.955521, 17.629233], [2.191572, 2.656861, 18.177018], [0.733412, 5.007063, 18.882518], [2.191572, 7.455437, 19.694462], [0.733412, 1.166417, 20.348328], [2.191572, 3.591299, 20.96301], [0.733412, 6.002419, 21.722182], [2.191572, 8.431066, 22.413244], [0.733412, 1.262843, 0.337149], [2.191572, 3.69149, 1.02821], [0.733412, 6.10261, 1.787383], [2.191572, 8.527492, 2.402065], [0.733412, 2.238472, 3.055931], [2.191572, 4.686846, 3.867875], [0.733412, 7.037048, 4.573375], [2.191572, 0.738388, 5.12116], [2.191572, 6.568374, 16.993431], [0.733412, 2.22723, 15.748321], [2.191572, 4.59751, 15.075037], [0.733412, 7.068918, 14.577137], [2.191572, 0.666951, 13.856788], [0.733412, 3.088457, 13.025806], [2.191572, 5.590352, 12.39871], [0.733412, 8.030089, 11.785881], [2.191572, 1.66382, 10.964511], [0.733412, 4.103557, 10.351683], [2.191572, 6.605452, 9.724587], [0.733412, 9.026958, 8.893605], [2.191572, 2.624991, 8.173255], [0.733412, 5.096399, 7.675355], [2.191572, 7.466679, 7.002071], [0.733412, 3.125535, 5.756962], [3.649732, 8.955521, 17.629233], [5.107893, 2.656861, 18.177018], [3.649732, 5.007063, 18.882518], [5.107893, 7.455437, 19.694462], [3.649732, 1.166417, 20.348328], [5.107893, 3.591299, 20.96301], [3.649732, 6.002419, 21.722182], [5.107893, 8.431066, 22.413244], [3.649732, 1.262843, 0.337149], [5.107893, 3.69149, 1.02821], [3.649732, 6.10261, 1.787383], [5.107893, 8.527492, 2.402065], [3.649732, 2.238472, 3.055931], [5.107893, 4.686846, 3.867875], [3.649732, 7.037048, 4.573375], [5.107893, 0.738388, 5.12116], [5.107893, 6.568374, 16.993431], [3.649732, 2.22723, 15.748321], [5.107893, 4.59751, 15.075037], [3.649732, 7.068918, 14.577137], [5.107893, 0.666951, 13.856788], [3.649732, 3.088457, 13.025806], [5.107893, 5.590352, 12.39871], [3.649732, 8.030089, 11.785881], [5.107893, 1.66382, 10.964511], [3.649732, 4.103557, 10.351683], [5.107893, 6.605452, 9.724587], [3.649732, 9.026958, 8.893605], [5.107893, 2.624991, 8.173255], [3.649732, 5.096399, 7.675355], [5.107893, 7.466679, 7.002071], [3.649732, 3.125535, 5.756962], [6.566053, 8.955521, 17.629233], [8.024213, 2.656861, 18.177018], [6.566053, 5.007063, 18.882518], [8.024213, 7.455437, 19.694462], [6.566053, 1.166417, 20.348328], [8.024213, 3.591299, 20.96301], [6.566053, 6.002419, 21.722182], [8.024213, 8.431066, 22.413244], [6.566053, 1.262843, 0.337149], [8.024213, 3.69149, 1.02821], [6.566053, 6.10261, 1.787383], [8.024213, 8.527492, 2.402065], [6.566053, 2.238472, 3.055931], [8.024213, 4.686846, 3.867875], [6.566053, 7.037048, 4.573375], [8.024213, 0.738388, 5.12116], [8.024213, 6.568374, 16.993431], [6.566053, 2.22723, 15.748321], [8.024213, 4.59751, 15.075037], [6.566053, 7.068918, 14.577137], [8.024213, 0.666951, 13.856788], [6.566053, 3.088457, 13.025806], [8.024213, 5.590352, 12.39871], [6.566053, 8.030089, 11.785881], [8.024213, 1.66382, 10.964511], [6.566053, 4.103557, 10.351683], [8.024213, 6.605452, 9.724587], [6.566053, 9.026958, 8.893605], [8.024213, 2.624991, 8.173255], [6.566053, 5.096399, 7.675355], [8.024213, 7.466679, 7.002071], [6.566053, 3.125535, 5.756962]]}}, {"cell": "Σ9(221) tilt boundary with one Na", "site": "in place of one Au, 0.5 Å from site 3, with like sites only 2.92 Å apart, 11 neighbours at 2.77–3.26 Å and the next at 3.60", "energy_from_the_grain_eV": -0.245, "k_mesh": [4, 4, 2], "energy_eV": -1252019.8241344334, "stress_GPa": [[1.6117, -0.0, -0.0], [-0.0, 0.6094, 0.1152], [-0.0, 0.1152, 0.0176]], "total_site_moment_bohr_magnetons": 0.0, "start_made_by": "relaxation in the learned potential PET-OMat", "start_angstrom": {"symbols": ["Au", "Au", "Au", "Au", "Au", "Au", "Au", "Au", "Au", "Au", "Au", "Au", "Au", "Au", "Au", "Au", "Au", "Au", "Au", "Au", "Au", "Au", "Au", "Au", "Au", "Au", "Au", "Au", "Au", "Au", "Au", "Au", "Au", "Au", "Au", "Au", "Au", "Au", "Au", "Au", "Au", "Au", "Au", "Au", "Au", "Au", "Au", "Au", "Au", "Au", "Au", "Au", "Au", "Au", "Au", "Au", "Au", "Au", "Au", "Au", "Au", "Au", "Au", "Au", "Au", "Au", "Au", "Au", "Au", "Au", "Au", "Au", "Au", "Au", "Au", "Au", "Au", "Au", "Au", "Na", "Au", "Au", "Au", "Au", "Au", "Au", "Au", "Au", "Au", "Au", "Au", "Au", "Au", "Au", "Au", "Au"], "cell": [[8.748961, 0.0, 0.0], [0.0, 8.748961, 0.0], [0.0, 0.874896, 22.723757]], "positions": [[0.733992, 8.943093, 17.641574], [2.192621, 2.650525, 18.180445], [0.733125, 5.000291, 18.890733], [2.189634, 7.461217, 19.692233], [0.733114, 1.180398, 20.358174], [2.189429, 3.59951, 20.972165], [0.729017, 6.022362, 21.722471], [2.188548, 8.466151, 22.411174], [0.725213, 1.284674, 0.370194], [2.192035, 3.718783, 1.004042], [0.72118, 6.156815, 1.761244], [2.179831, 8.569541, 2.426952], [0.718108, 2.262942, 3.11177], [2.205702, 4.733497, 3.775464], [0.723678, 7.129266, 4.546613], [2.201266, 0.806845, 5.134876], [2.192601, 6.552497, 16.996213], [0.735275, 2.203829, 15.757639], [2.19213, 4.574706, 15.079986], [0.737729, 7.04555, 14.583776], [2.195318, 0.646792, 13.860526], [0.734303, 3.042707, 13.039181], [2.201361, 5.572315, 12.408649], [0.738103, 8.022976, 11.792308], [2.188669, 1.632102, 10.92056], [0.734604, 4.064093, 10.418345], [2.19917, 6.616377, 9.743559], [0.700638, 8.990404, 8.817989], [2.201296, 2.544141, 8.099336], [0.803136, 5.038763, 7.811938], [2.169701, 7.458653, 6.95762], [0.769478, 3.302458, 5.72535], [3.650677, 8.944252, 17.62996], [5.108732, 2.650525, 18.180445], [3.650677, 5.000795, 18.886723], [5.111719, 7.461217, 19.692233], [3.650677, 1.179737, 20.343888], [5.111924, 3.59951, 20.972165], [3.650677, 6.028477, 21.699406], [5.112805, 8.466151, 22.411174], [3.650677, 1.275738, 0.340687], [5.109318, 3.718783, 1.004042], [3.650677, 6.162634, 1.743986], [5.121522, 8.569541, 2.426952], [3.650677, 2.264126, 3.02822], [5.095651, 4.733497, 3.775464], [3.650677, 7.074499, 4.558396], [5.100087, 0.806845, 5.134876], [5.108753, 6.552497, 16.996213], [3.650677, 2.211042, 15.748819], [5.109223, 4.574706, 15.079986], [3.650677, 7.047808, 14.581009], [5.106035, 0.646792, 13.860526], [3.650677, 3.059179, 13.016465], [5.099992, 5.572315, 12.408649], [3.650677, 8.027456, 11.789087], [5.112685, 1.632102, 10.92056], [3.650677, 4.060991, 10.344415], [5.102184, 6.616377, 9.743559], [3.650677, 8.984089, 8.859368], [5.100057, 2.544141, 8.099336], [3.650677, 5.100969, 7.705686], [5.131652, 7.458653, 6.95762], [3.650677, 3.212462, 5.70856], [6.567361, 8.943093, 17.641574], [8.025157, 2.647203, 18.188078], [6.568228, 5.000291, 18.890733], [8.025157, 7.454546, 19.69335], [6.568239, 1.180398, 20.358174], [8.025157, 3.601823, 20.982964], [6.572336, 6.022362, 21.722471], [8.025157, 8.46934, 22.415592], [6.57614, 1.284674, 0.370194], [8.025157, 3.710693, 1.047555], [6.580174, 6.156815, 1.761244], [8.025157, 8.601436, 2.498413], [6.583245, 2.262942, 3.11177], [8.025157, 4.755517, 3.840677], [6.577675, 7.129266, 4.546613], [8.025157, 0.848681, 5.601306], [8.025157, 6.553517, 16.994279], [6.566078, 2.203829, 15.757639], [8.025157, 4.569281, 15.089809], [6.563624, 7.04555, 14.583776], [8.025157, 0.637956, 13.869789], [6.56705, 3.042707, 13.039181], [8.025157, 5.581844, 12.436291], [6.56325, 8.022976, 11.792308], [8.025157, 1.621223, 10.930592], [6.566749, 4.064093, 10.418345], [8.025157, 6.587838, 9.771825], [6.600715, 8.990404, 8.817989], [8.025157, 2.62813, 8.130201], [6.498217, 5.038763, 7.811938], [8.025157, 7.189855, 6.986028], [6.531875, 3.302458, 5.72535]]}, "relaxed_by_dft_angstrom": {"symbols": ["Au", "Au", "Au", "Au", "Au", "Au", "Au", "Au", "Au", "Au", "Au", "Au", "Au", "Au", "Au", "Au", "Au", "Au", "Au", "Au", "Au", "Au", "Au", "Au", "Au", "Au", "Au", "Au", "Au", "Au", "Au", "Au", "Au", "Au", "Au", "Au", "Au", "Au", "Au", "Au", "Au", "Au", "Au", "Au", "Au", "Au", "Au", "Au", "Au", "Au", "Au", "Au", "Au", "Au", "Au", "Au", "Au", "Au", "Au", "Au", "Au", "Au", "Au", "Au", "Au", "Au", "Au", "Au", "Au", "Au", "Au", "Au", "Au", "Au", "Au", "Au", "Au", "Au", "Au", "Na", "Au", "Au", "Au", "Au", "Au", "Au", "Au", "Au", "Au", "Au", "Au", "Au", "Au", "Au", "Au", "Au"], "cell": [[8.748961, 0.0, 0.0], [0.0, 8.748961, 0.0], [0.0, 0.874896, 22.723757]], "positions": [[0.734123, 8.94653, 17.641582], [2.192731, 2.652541, 18.182099], [0.734082, 5.002167, 18.890316], [2.188739, 7.460793, 19.69359], [0.733796, 1.17923, 20.358111], [2.191038, 3.600767, 20.968993], [0.730546, 6.019635, 21.724213], [2.189286, 8.463373, 22.409594], [0.726894, 1.291262, 0.361562], [2.191789, 3.724571, 1.010131], [0.722806, 6.154316, 1.76368], [2.179802, 8.573073, 2.415744], [0.717221, 2.260489, 3.108542], [2.205126, 4.734503, 3.79108], [0.719748, 7.127499, 4.541186], [2.196231, 0.79732, 5.125134], [2.192889, 6.555965, 16.995485], [0.736638, 2.207983, 15.758701], [2.192445, 4.578182, 15.075696], [0.736964, 7.047723, 14.58354], [2.194157, 0.648456, 13.863663], [0.735351, 3.046568, 13.039179], [2.200852, 5.571472, 12.404647], [0.73734, 8.020346, 11.795749], [2.188129, 1.633361, 10.925798], [0.735508, 4.068338, 10.414069], [2.198225, 6.61302, 9.739956], [0.699424, 8.990633, 8.831765], [2.203334, 2.54249, 8.106381], [0.803211, 5.037323, 7.800796], [2.167497, 7.46117, 6.959022], [0.766289, 3.279765, 5.728736], [3.650677, 8.946657, 17.632712], [5.108623, 2.652541, 18.182099], [3.650677, 5.003556, 18.887621], [5.112615, 7.460793, 19.69359], [3.650677, 1.177387, 20.347743], [5.110315, 3.600767, 20.968993], [3.650677, 6.027132, 21.706697], [5.112068, 8.463373, 22.409594], [3.650677, 1.286526, 0.339703], [5.109565, 3.724571, 1.010131], [3.650677, 6.165517, 1.753512], [5.121551, 8.573073, 2.415744], [3.650677, 2.268179, 3.030842], [5.096227, 4.734503, 3.79108], [3.650677, 7.071621, 4.560384], [5.105122, 0.79732, 5.125134], [5.108465, 6.555965, 16.995485], [3.650677, 2.214426, 15.750446], [5.108909, 4.578182, 15.075696], [3.650677, 7.04914, 14.579241], [5.107197, 0.648456, 13.863663], [3.650677, 3.056772, 13.012871], [5.100501, 5.571472, 12.404647], [3.650677, 8.025604, 11.7929], [5.113224, 1.633361, 10.925798], [3.650677, 4.065689, 10.338354], [5.103129, 6.61302, 9.739956], [3.650677, 8.977918, 8.872822], [5.098019, 2.54249, 8.106381], [3.650677, 5.102232, 7.693326], [5.133856, 7.46117, 6.959022], [3.650677, 3.198765, 5.712359], [6.56723, 8.94653, 17.641582], [8.025157, 2.651523, 18.186395], [6.567271, 5.002167, 18.890316], [8.025157, 7.454592, 19.694301], [6.567557, 1.17923, 20.358111], [8.025157, 3.603303, 20.9801], [6.570807, 6.019635, 21.724213], [8.025157, 8.464016, 22.409485], [6.574459, 1.291262, 0.361562], [8.025157, 3.712517, 1.047997], [6.578548, 6.154316, 1.76368], [8.025157, 8.597765, 2.475215], [6.584133, 2.260489, 3.108542], [8.025157, 4.746832, 3.842916], [6.581605, 7.127499, 4.541186], [8.025157, 0.842408, 5.584314], [8.025157, 6.557352, 16.99706], [6.564715, 2.207983, 15.758701], [8.025157, 4.572076, 15.093104], [6.56439, 7.047723, 14.58354], [8.025157, 0.641685, 13.872032], [6.566003, 3.046568, 13.039179], [8.025157, 5.578871, 12.438956], [6.564013, 8.020346, 11.795749], [8.025157, 1.626726, 10.941599], [6.565845, 4.068338, 10.414069], [8.025157, 6.58162, 9.771221], [6.601929, 8.990633, 8.831765], [8.025157, 2.629645, 8.1369], [6.498142, 5.037323, 7.800796], [8.025157, 7.201905, 6.987017], [6.535065, 3.279765, 5.728736]]}}, {"cell": "Σ9(221) tilt boundary with one Na", "site": "in place of one Au, 0.1 Å from site 10, with like sites only 2.92 Å apart, 12 neighbours at 2.84–2.97 Å and the next at 3.98", "energy_from_the_grain_eV": -0.183, "k_mesh": [4, 4, 2], "energy_eV": -1252019.7623034422, "stress_GPa": [[1.7036, -0.0, -0.0], [-0.0, 0.7929, 0.0773], [-0.0, 0.0773, 0.0024]], "total_site_moment_bohr_magnetons": 0.0, "start_made_by": "relaxation in the learned potential PET-OMat", "start_angstrom": {"symbols": ["Au", "Au", "Au", "Au", "Au", "Au", "Au", "Au", "Au", "Au", "Au", "Au", "Au", "Au", "Au", "Au", "Au", "Au", "Au", "Au", "Au", "Au", "Au", "Au", "Au", "Au", "Au", "Au", "Au", "Au", "Au", "Au", "Au", "Au", "Au", "Au", "Au", "Au", "Au", "Au", "Au", "Au", "Au", "Au", "Au", "Au", "Au", "Au", "Au", "Au", "Au", "Au", "Au", "Au", "Au", "Au", "Au", "Au", "Au", "Au", "Au", "Au", "Au", "Au", "Au", "Au", "Au", "Au", "Au", "Au", "Au", "Au", "Au", "Au", "Au", "Au", "Au", "Au", "Au", "Au", "Au", "Au", "Au", "Au", "Au", "Au", "Na", "Au", "Au", "Au", "Au", "Au", "Au", "Au", "Au", "Au"], "cell": [[8.748961, 0.0, 0.0], [0.0, 8.748961, 0.0], [0.0, 0.874896, 22.723757]], "positions": [[0.742672, 8.934859, 17.63785], [2.191415, 2.636749, 18.179264], [0.733836, 4.986541, 18.893279], [2.192817, 7.443229, 19.698535], [0.734311, 1.159119, 20.352742], [2.191853, 3.576979, 20.973655], [0.735372, 5.996671, 21.725786], [2.192749, 8.431593, 22.415774], [0.733984, 1.264431, 0.344322], [2.193595, 3.696686, 1.031359], [0.734885, 6.114886, 1.783003], [2.192832, 8.541546, 2.410802], [0.736365, 2.255413, 3.060259], [2.192134, 4.712434, 3.860898], [0.737649, 7.064725, 4.568098], [2.193584, 0.764258, 5.135452], [2.206489, 6.528572, 17.010284], [0.73973, 2.186038, 15.746507], [2.161607, 4.585713, 15.054082], [0.735729, 7.090443, 14.624089], [2.210772, 0.64382, 13.859909], [0.735704, 3.064013, 13.032724], [2.186449, 5.612259, 12.406256], [0.73445, 8.053441, 11.778514], [2.202235, 1.709221, 10.941996], [0.726586, 4.139938, 10.373492], [2.177461, 6.617154, 9.736239], [0.728672, 9.043045, 8.896085], [2.196727, 2.619067, 8.145854], [0.731646, 5.110196, 7.686133], [2.190137, 7.476332, 7.006031], [0.731675, 3.160938, 5.752924], [3.650676, 8.938097, 17.620044], [5.109938, 2.636749, 18.179264], [3.650676, 4.978412, 18.905302], [5.108536, 7.443229, 19.698535], [3.650676, 1.15301, 20.34703], [5.1095, 3.576979, 20.973655], [3.650676, 5.997861, 21.724465], [5.108604, 8.431593, 22.415774], [3.650676, 1.261008, 0.342932], [5.107758, 3.696686, 1.031359], [3.650676, 6.116583, 1.784326], [5.108521, 8.541546, 2.410802], [3.650676, 2.25227, 3.059161], [5.109219, 4.712434, 3.860898], [3.650676, 7.062038, 4.5765], [5.107769, 0.764258, 5.135452], [5.094864, 6.528572, 17.010284], [3.650676, 2.232549, 15.748945], [5.139746, 4.585713, 15.054082], [3.650676, 7.025178, 14.575367], [5.090581, 0.64382, 13.859909], [3.650676, 3.091183, 13.023827], [5.114904, 5.612259, 12.406256], [3.650676, 8.056619, 11.77355], [5.099118, 1.709221, 10.941996], [3.650676, 4.139622, 10.353084], [5.123892, 6.617154, 9.736239], [3.650676, 9.026886, 8.899497], [5.104626, 2.619067, 8.145854], [3.650676, 5.108526, 7.686977], [5.111216, 7.476332, 7.006031], [3.650676, 3.163336, 5.744608], [6.55868, 8.934859, 17.63785], [8.025157, 2.635988, 18.175388], [6.567517, 4.986541, 18.893279], [8.025157, 7.446253, 19.705351], [6.567042, 1.159119, 20.352742], [8.025157, 3.581961, 20.968899], [6.565981, 5.996671, 21.725786], [8.025157, 8.431717, 22.415212], [6.567369, 1.264431, 0.344322], [8.025157, 3.696494, 1.032281], [6.566468, 6.114886, 1.783003], [8.025157, 8.540213, 2.405344], [6.564988, 2.255413, 3.060259], [8.025157, 4.71331, 3.862211], [6.563704, 7.064725, 4.568098], [8.025157, 0.769818, 5.117754], [8.025157, 6.565076, 17.019687], [6.561623, 2.186038, 15.746507], [8.025157, 4.562694, 15.163379], [6.565624, 7.090443, 14.624089], [8.025157, 0.64112, 13.84682], [6.565649, 3.064013, 13.032724], [8.025157, 5.599567, 12.511692], [6.566903, 8.053441, 11.778514], [8.025157, 1.700765, 10.960466], [6.574767, 4.139938, 10.373492], [8.025157, 6.621027, 9.735612], [6.572681, 9.043045, 8.896085], [8.025157, 2.64482, 8.173854], [6.569707, 5.110196, 7.686133], [8.025157, 7.487065, 6.983668], [6.569678, 3.160938, 5.752924]]}, "relaxed_by_dft_angstrom": {"symbols": ["Au", "Au", "Au", "Au", "Au", "Au", "Au", "Au", "Au", "Au", "Au", "Au", "Au", "Au", "Au", "Au", "Au", "Au", "Au", "Au", "Au", "Au", "Au", "Au", "Au", "Au", "Au", "Au", "Au", "Au", "Au", "Au", "Au", "Au", "Au", "Au", "Au", "Au", "Au", "Au", "Au", "Au", "Au", "Au", "Au", "Au", "Au", "Au", "Au", "Au", "Au", "Au", "Au", "Au", "Au", "Au", "Au", "Au", "Au", "Au", "Au", "Au", "Au", "Au", "Au", "Au", "Au", "Au", "Au", "Au", "Au", "Au", "Au", "Au", "Au", "Au", "Au", "Au", "Au", "Au", "Au", "Au", "Au", "Au", "Au", "Au", "Na", "Au", "Au", "Au", "Au", "Au", "Au", "Au", "Au", "Au"], "cell": [[8.748961, 0.0, 0.0], [0.0, 8.748961, 0.0], [0.0, 0.874896, 22.723757]], "positions": [[0.742089, 8.937147, 17.636147], [2.19201, 2.638246, 18.179386], [0.733315, 4.987164, 18.894525], [2.192713, 7.443975, 19.696999], [0.734819, 1.155961, 20.357369], [2.190909, 3.578497, 20.972944], [0.734527, 5.997048, 21.727096], [2.193219, 8.429707, 22.415065], [0.733884, 1.267694, 0.344707], [2.193586, 3.69971, 1.030773], [0.735416, 6.114754, 1.787604], [2.193175, 8.541665, 2.405829], [0.737245, 2.255422, 3.061184], [2.192433, 4.709651, 3.862693], [0.737951, 7.061047, 4.569878], [2.193413, 0.759143, 5.133607], [2.206429, 6.528473, 17.008432], [0.736942, 2.195246, 15.748044], [2.162335, 4.591208, 15.045282], [0.732893, 7.094098, 14.622348], [2.209697, 0.645345, 13.864038], [0.733853, 3.071825, 13.032899], [2.182719, 5.614386, 12.400895], [0.734467, 8.051593, 11.784076], [2.200226, 1.7088, 10.93991], [0.724292, 4.140852, 10.381319], [2.17543, 6.617547, 9.738275], [0.726478, 9.042439, 8.8957], [2.199009, 2.610313, 8.142018], [0.731343, 5.103979, 7.694279], [2.189548, 7.472578, 7.00738], [0.730963, 3.156688, 5.754685], [3.650676, 8.938875, 17.616827], [5.109343, 2.638246, 18.179386], [3.650676, 4.979655, 18.904826], [5.10864, 7.443975, 19.696999], [3.650676, 1.154236, 20.346939], [5.110444, 3.578497, 20.972944], [3.650676, 5.997845, 21.723286], [5.108134, 8.429707, 22.415065], [3.650676, 1.264691, 0.340191], [5.107767, 3.69971, 1.030773], [3.650676, 6.115892, 1.785306], [5.108178, 8.541665, 2.405829], [3.650676, 2.250863, 3.057829], [5.10892, 4.709651, 3.862693], [3.650676, 7.059955, 4.577077], [5.10794, 0.759143, 5.133607], [5.094924, 6.528473, 17.008432], [3.650676, 2.23913, 15.749599], [5.139018, 4.591208, 15.045282], [3.650676, 7.027826, 14.573888], [5.091656, 0.645345, 13.864038], [3.650676, 3.086453, 13.021422], [5.118634, 5.614386, 12.400895], [3.650676, 8.056793, 11.778432], [5.101126, 1.7088, 10.93991], [3.650676, 4.13698, 10.354412], [5.125923, 6.617547, 9.738275], [3.650676, 9.019561, 8.904834], [5.102344, 2.610313, 8.142018], [3.650676, 5.104246, 7.692759], [5.111805, 7.472578, 7.00738], [3.650676, 3.160122, 5.744293], [6.559264, 8.937147, 17.636147], [8.025157, 2.634331, 18.18093], [6.568037, 4.987164, 18.894525], [8.025157, 7.445653, 19.70333], [6.566534, 1.155961, 20.357369], [8.025157, 3.581125, 20.970127], [6.566825, 5.997048, 21.727096], [8.025157, 8.427566, 22.41746], [6.567469, 1.267694, 0.344707], [8.025157, 3.698811, 1.033652], [6.565937, 6.114754, 1.787604], [8.025157, 8.5412, 2.401036], [6.564108, 2.255422, 3.061184], [8.025157, 4.710789, 3.863523], [6.563402, 7.061047, 4.569878], [8.025157, 0.764712, 5.113957], [8.025157, 6.560301, 17.018649], [6.564411, 2.195246, 15.748044], [8.025157, 4.572299, 15.138669], [6.56846, 7.094098, 14.622348], [8.025157, 0.648295, 13.844187], [6.5675, 3.071825, 13.032899], [8.025157, 5.608796, 12.49879], [6.566886, 8.051593, 11.784076], [8.025157, 1.700715, 10.962052], [6.577061, 4.140852, 10.381319], [8.025157, 6.622477, 9.739499], [6.574875, 9.042439, 8.8957], [8.025157, 2.64361, 8.175193], [6.57001, 5.103979, 7.694279], [8.025157, 7.48348, 6.983885], [6.570389, 3.156688, 5.754685]]}}, {"cell": "Σ9(221) tilt boundary with one Na", "site": "in place of one Au, 0.1 Å from site 8, with like sites only 2.91 Å apart, 12 neighbours at 2.90–3.01 Å and the next at 3.94", "energy_from_the_grain_eV": -0.023, "k_mesh": [4, 4, 2], "energy_eV": -1252019.6033264878, "stress_GPa": [[1.6886, -0.0, -0.0], [-0.0, 0.7024, -0.0384], [-0.0, -0.0384, 0.0768]], "total_site_moment_bohr_magnetons": 0.0, "start_made_by": "relaxation in the learned potential PET-OMat", "start_angstrom": {"symbols": ["Au", "Au", "Au", "Au", "Au", "Au", "Au", "Au", "Au", "Au", "Au", "Au", "Au", "Au", "Au", "Au", "Au", "Au", "Au", "Au", "Au", "Au", "Au", "Au", "Au", "Au", "Au", "Au", "Au", "Au", "Au", "Au", "Au", "Au", "Au", "Au", "Au", "Au", "Au", "Au", "Au", "Au", "Au", "Au", "Au", "Au", "Au", "Au", "Au", "Au", "Au", "Au", "Au", "Au", "Au", "Au", "Au", "Au", "Au", "Au", "Au", "Au", "Au", "Au", "Au", "Au", "Au", "Au", "Au", "Au", "Au", "Au", "Au", "Au", "Au", "Au", "Au", "Au", "Au", "Au", "Au", "Au", "Au", "Au", "Au", "Au", "Au", "Na", "Au", "Au", "Au", "Au", "Au", "Au", "Au", "Au"], "cell": [[8.748961, 0.0, 0.0], [0.0, 8.748961, 0.0], [0.0, 0.874896, 22.723757]], "positions": [[0.732931, 8.967696, 17.630993], [2.192516, 2.649568, 18.228332], [0.740409, 5.014827, 18.883096], [2.192516, 7.457167, 19.692022], [0.732796, 1.162954, 20.361519], [2.192516, 3.597057, 20.981221], [0.733908, 6.004568, 21.726512], [2.192516, 8.422204, 22.420895], [0.733302, 1.254188, 0.34296], [2.192516, 3.685664, 1.030644], [0.734418, 6.089728, 1.798846], [2.192516, 8.508871, 2.407805], [0.734115, 2.2226, 3.05202], [2.192516, 4.666468, 3.874972], [0.734609, 7.011175, 4.593554], [2.192516, 0.716161, 5.112863], [2.192516, 6.589994, 16.975914], [0.747824, 2.282491, 15.788456], [2.192516, 4.629004, 15.051111], [0.7183, 7.079619, 14.55663], [2.192516, 0.678337, 13.892179], [0.742729, 3.083402, 13.036964], [2.192516, 5.623087, 12.393404], [0.719613, 8.070357, 11.790584], [2.192516, 1.699858, 10.969826], [0.753924, 4.156468, 10.343637], [2.192516, 6.631937, 9.724921], [0.7186, 9.027442, 8.930163], [2.192516, 2.60881, 8.174042], [0.752383, 5.089524, 7.629541], [2.192516, 7.486654, 7.023685], [0.731802, 3.089042, 5.75363], [3.652102, 8.967696, 17.630993], [5.112886, 2.662918, 18.19679], [3.644624, 5.014827, 18.883096], [5.107847, 7.458796, 19.698298], [3.652236, 1.162954, 20.361519], [5.108972, 3.597254, 20.96721], [3.651125, 6.004568, 21.726512], [5.109571, 8.42461, 22.42043], [3.651731, 1.254188, 0.34296], [5.10908, 3.683406, 1.028955], [3.650614, 6.089728, 1.798846], [5.108983, 8.510515, 2.40711], [3.650918, 2.2226, 3.05202], [5.108205, 4.667432, 3.871781], [3.650424, 7.011175, 4.593554], [5.112221, 0.716352, 5.115389], [5.10041, 6.575515, 16.99749], [3.637209, 2.282491, 15.788456], [5.116046, 4.604843, 15.06849], [3.666732, 7.079619, 14.55663], [5.103882, 0.678002, 13.897201], [3.642304, 3.083402, 13.036964], [5.107974, 5.611127, 12.406283], [3.665419, 8.070357, 11.790584], [5.096142, 1.727991, 10.952313], [3.631109, 4.156468, 10.343637], [5.099312, 6.590165, 9.716043], [3.666433, 9.027442, 8.930163], [5.105148, 2.640478, 8.181733], [3.63265, 5.089524, 7.629541], [5.110014, 7.468041, 7.016203], [3.653231, 3.089042, 5.75363], [6.566997, 8.956344, 17.636657], [8.021108, 2.662918, 18.19679], [6.566997, 5.020437, 18.881802], [8.026146, 7.458796, 19.698298], [6.566997, 1.168709, 20.35727], [8.025022, 3.597254, 20.96721], [6.566997, 6.002564, 21.72604], [8.024423, 8.42461, 22.42043], [6.566997, 1.255889, 0.341771], [8.024913, 3.683406, 1.028955], [6.566997, 6.090193, 1.795578], [8.025011, 8.510515, 2.40711], [6.566997, 2.224629, 3.056843], [8.025789, 4.667432, 3.871781], [6.566997, 7.010962, 4.587731], [8.021772, 0.716352, 5.115389], [8.033584, 6.575515, 16.99749], [6.566997, 2.239767, 15.768466], [8.017948, 4.604843, 15.06849], [6.566997, 7.081192, 14.577345], [8.030112, 0.678002, 13.897201], [6.566997, 3.060469, 13.027537], [8.026019, 5.611127, 12.406283], [6.566997, 8.087296, 11.755563], [8.037852, 1.727991, 10.952313], [6.566997, 4.155517, 10.370525], [8.034681, 6.590165, 9.716043], [6.566997, 9.035179, 8.906529], [8.028845, 2.640478, 8.181733], [6.566997, 5.090314, 7.661703], [8.023979, 7.468041, 7.016203], [6.566997, 3.104335, 5.760784]]}, "relaxed_by_dft_angstrom": {"symbols": ["Au", "Au", "Au", "Au", "Au", "Au", "Au", "Au", "Au", "Au", "Au", "Au", "Au", "Au", "Au", "Au", "Au", "Au", "Au", "Au", "Au", "Au", "Au", "Au", "Au", "Au", "Au", "Au", "Au", "Au", "Au", "Au", "Au", "Au", "Au", "Au", "Au", "Au", "Au", "Au", "Au", "Au", "Au", "Au", "Au", "Au", "Au", "Au", "Au", "Au", "Au", "Au", "Au", "Au", "Au", "Au", "Au", "Au", "Au", "Au", "Au", "Au", "Au", "Au", "Au", "Au", "Au", "Au", "Au", "Au", "Au", "Au", "Au", "Au", "Au", "Au", "Au", "Au", "Au", "Au", "Au", "Au", "Au", "Au", "Au", "Au", "Au", "Na", "Au", "Au", "Au", "Au", "Au", "Au", "Au", "Au"], "cell": [[8.748961, 0.0, 0.0], [0.0, 8.748961, 0.0], [0.0, 0.874896, 22.723757]], "positions": [[0.732722, 8.96727, 17.626929], [2.192516, 2.647876, 18.227414], [0.740234, 5.013217, 18.88472], [2.192516, 7.456723, 19.692482], [0.732561, 1.157794, 20.362694], [2.192516, 3.591487, 20.977136], [0.734388, 6.000132, 21.725963], [2.192516, 8.418323, 22.423538], [0.734182, 1.257128, 0.340838], [2.192516, 3.688068, 1.031309], [0.734146, 6.091318, 1.800792], [2.192516, 8.512545, 2.404286], [0.733912, 2.225621, 3.051792], [2.192516, 4.665504, 3.876942], [0.734211, 7.012016, 4.591619], [2.192516, 0.715349, 5.110001], [2.192516, 6.586654, 16.979587], [0.74909, 2.286222, 15.785535], [2.192516, 4.635278, 15.043274], [0.717654, 7.083336, 14.561806], [2.192516, 0.675693, 13.889765], [0.741944, 3.079867, 13.03567], [2.192516, 5.621053, 12.389036], [0.713712, 8.065671, 11.795723], [2.192516, 1.688898, 10.972961], [0.752725, 4.151391, 10.347527], [2.192516, 6.636092, 9.726617], [0.719416, 9.030524, 8.927383], [2.192516, 2.612296, 8.179444], [0.752688, 5.090544, 7.637433], [2.192516, 7.486291, 7.021848], [0.731061, 3.087553, 5.757494], [3.65231, 8.96727, 17.626929], [5.112365, 2.659642, 18.197388], [3.644798, 5.013217, 18.88472], [5.107504, 7.456306, 19.697733], [3.652472, 1.157794, 20.362694], [5.108762, 3.592246, 20.965363], [3.650645, 6.000132, 21.725963], [5.109135, 8.420486, 22.420001], [3.650851, 1.257128, 0.340838], [5.109022, 3.686449, 1.02927], [3.650887, 6.091318, 1.800792], [5.109933, 8.513848, 2.400276], [3.65112, 2.225621, 3.051792], [5.107827, 4.668197, 3.874366], [3.650822, 7.012016, 4.591619], [5.112881, 0.716479, 5.110059], [5.101453, 6.571401, 16.998089], [3.635942, 2.286222, 15.785535], [5.118096, 4.609567, 15.058585], [3.667379, 7.083336, 14.561806], [5.10723, 0.679546, 13.893151], [3.643089, 3.079867, 13.03567], [5.110506, 5.61498, 12.397763], [3.67132, 8.065671, 11.795723], [5.098928, 1.71848, 10.955623], [3.632307, 4.151391, 10.347527], [5.101382, 6.603012, 9.720692], [3.665617, 9.030524, 8.927383], [5.10748, 2.644894, 8.186518], [3.632345, 5.090544, 7.637433], [5.110439, 7.470959, 7.015873], [3.653972, 3.087553, 5.757494], [6.566997, 8.955942, 17.630915], [8.021629, 2.659642, 18.197388], [6.566997, 5.017243, 18.883714], [8.026489, 7.456306, 19.697733], [6.566997, 1.16194, 20.358713], [8.025232, 3.592246, 20.965363], [6.566997, 5.998442, 21.726283], [8.024859, 8.420486, 22.420001], [6.566997, 1.260176, 0.339452], [8.024972, 3.686449, 1.02927], [6.566997, 6.091554, 1.798089], [8.02406, 8.513848, 2.400276], [6.566997, 2.230158, 3.055676], [8.026166, 4.668197, 3.874366], [6.566997, 7.011836, 4.587745], [8.021112, 0.716479, 5.110059], [8.032541, 6.571401, 16.998089], [6.566997, 2.245585, 15.769322], [8.015898, 4.609567, 15.058585], [6.566997, 7.083375, 14.573745], [8.026764, 0.679546, 13.893151], [6.566997, 3.063428, 13.025837], [8.023488, 5.61498, 12.397763], [6.566997, 8.083606, 11.766117], [8.035066, 1.71848, 10.955623], [6.566997, 4.152889, 10.369659], [8.032611, 6.603012, 9.720692], [6.566997, 9.036067, 8.914469], [8.026514, 2.644894, 8.186518], [6.566997, 5.095835, 7.667534], [8.023554, 7.470959, 7.015873], [6.566997, 3.103287, 5.765383]]}}, {"cell": "clean Σ11(113) tilt boundary", "k_mesh": [4, 4, 2], "energy_eV": -1263695.1050534805, "stress_GPa": [[1.6013, 0.0228, -0.0602], [0.0228, 1.009, -0.0839], [-0.0602, -0.0839, 0.1366]], "total_site_moment_bohr_magnetons": 0.0, "start_made_by": "relaxation in the learned potential PET-OMat", "start_angstrom": {"symbols": ["Au", "Au", "Au", "Au", "Au", "Au", "Au", "Au", "Au", "Au", "Au", "Au", "Au", "Au", "Au", "Au", "Au", "Au", "Au", "Au", "Au", "Au", "Au", "Au", "Au", "Au", "Au", "Au", "Au", "Au", "Au", "Au", "Au", "Au", "Au", "Au", "Au", "Au", "Au", "Au", "Au", "Au", "Au", "Au", "Au", "Au", "Au", "Au", "Au", "Au", "Au", "Au", "Au", "Au", "Au", "Au", "Au", "Au", "Au", "Au", "Au", "Au", "Au", "Au", "Au", "Au", "Au", "Au", "Au", "Au", "Au", "Au", "Au", "Au", "Au", "Au", "Au", "Au", "Au", "Au", "Au", "Au", "Au", "Au", "Au", "Au", "Au", "Au", "Au", "Au", "Au", "Au", "Au", "Au", "Au", "Au"], "cell": [[8.748961, 0.0, -0.0], [0.0, 9.672341, 0.0], [-1.45816, 0.322411, 20.203903]], "positions": [[1.474496, 0.889188, 15.903014], [1.472455, 3.501271, 17.052538], [0.012107, 1.27836, 18.371809], [0.009896, 3.880504, 19.562474], [2.925532, 1.340649, 0.649553], [2.923322, 3.942793, 1.840217], [1.462973, 1.719882, 3.159488], [1.460933, 4.331966, 4.309012], [0.013176, 3.117841, 14.535569], [1.46879, 0.89803, 13.159774], [1.469209, 3.515287, 12.022887], [0.009664, 1.307419, 10.686783], [2.925765, 3.913735, 9.525243], [1.46622, 1.705866, 8.18914], [1.466639, 4.323123, 7.052253], [2.922253, 2.103312, 5.676458], [2.932656, 5.725358, 15.903014], [2.930615, 8.337442, 17.052538], [1.470267, 6.114531, 18.371809], [1.468057, 8.716675, 19.562474], [4.383692, 6.17682, 0.649553], [4.381482, 8.778964, 1.840217], [2.921134, 6.556053, 3.159488], [2.919093, 9.168136, 4.309012], [1.471336, 7.954012, 14.535569], [2.92695, 5.734201, 13.159774], [2.927369, 8.351458, 12.022887], [1.467824, 6.143589, 10.686783], [4.383925, 8.749905, 9.525243], [2.92438, 6.542037, 8.18914], [2.924799, 9.159294, 7.052253], [4.380413, 6.939483, 5.676458], [4.390816, 0.889188, 15.903014], [4.388776, 3.501271, 17.052538], [2.928428, 1.27836, 18.371809], [2.926217, 3.880504, 19.562474], [5.841853, 1.340649, 0.649553], [5.839642, 3.942793, 1.840217], [4.379294, 1.719882, 3.159488], [4.377253, 4.331966, 4.309012], [2.929496, 3.117841, 14.535569], [4.38511, 0.89803, 13.159774], [4.385529, 3.515287, 12.022887], [2.925984, 1.307419, 10.686783], [5.842086, 3.913735, 9.525243], [4.382541, 1.705866, 8.18914], [4.382959, 4.323123, 7.052253], [5.838574, 2.103312, 5.676458], [5.848977, 5.725358, 15.903014], [5.846936, 8.337442, 17.052538], [4.386588, 6.114531, 18.371809], [4.384377, 8.716675, 19.562474], [7.300013, 6.17682, 0.649553], [7.297802, 8.778964, 1.840217], [5.837454, 6.556053, 3.159488], [5.835413, 9.168136, 4.309012], [4.387656, 7.954012, 14.535569], [5.84327, 5.734201, 13.159774], [5.843689, 8.351458, 12.022887], [4.384144, 6.143589, 10.686783], [7.300246, 8.749905, 9.525243], [5.840701, 6.542037, 8.18914], [5.84112, 9.159294, 7.052253], [7.296734, 6.939483, 5.676458], [7.307137, 0.889188, 15.903014], [7.305096, 3.501271, 17.052538], [5.844748, 1.27836, 18.371809], [5.842537, 3.880504, 19.562474], [0.009212, 1.340649, 0.649553], [0.007001, 3.942793, 1.840217], [7.295614, 1.719882, 3.159488], [7.293574, 4.331966, 4.309012], [5.845817, 3.117841, 14.535569], [7.301431, 0.89803, 13.159774], [7.30185, 3.515287, 12.022887], [5.842305, 1.307419, 10.686783], [0.009445, 3.913735, 9.525243], [7.298861, 1.705866, 8.18914], [7.29928, 4.323123, 7.052253], [0.005933, 2.103312, 5.676458], [0.016336, 5.725358, 15.903014], [0.014295, 8.337442, 17.052538], [7.302908, 6.114531, 18.371809], [7.300698, 8.716675, 19.562474], [1.467372, 6.17682, 0.649553], [1.465161, 8.778964, 1.840217], [0.004813, 6.556053, 3.159488], [0.002772, 9.168136, 4.309012], [7.303977, 7.954012, 14.535569], [0.010629, 5.734201, 13.159774], [0.011048, 8.351458, 12.022887], [7.300465, 6.143589, 10.686783], [1.467605, 8.749905, 9.525243], [0.00806, 6.542037, 8.18914], [0.008479, 9.159294, 7.052253], [1.464093, 6.939483, 5.676458]]}, "relaxed_by_dft_angstrom": {"symbols": ["Au", "Au", "Au", "Au", "Au", "Au", "Au", "Au", "Au", "Au", "Au", "Au", "Au", "Au", "Au", "Au", "Au", "Au", "Au", "Au", "Au", "Au", "Au", "Au", "Au", "Au", "Au", "Au", "Au", "Au", "Au", "Au", "Au", "Au", "Au", "Au", "Au", "Au", "Au", "Au", "Au", "Au", "Au", "Au", "Au", "Au", "Au", "Au", "Au", "Au", "Au", "Au", "Au", "Au", "Au", "Au", "Au", "Au", "Au", "Au", "Au", "Au", "Au", "Au", "Au", "Au", "Au", "Au", "Au", "Au", "Au", "Au", "Au", "Au", "Au", "Au", "Au", "Au", "Au", "Au", "Au", "Au", "Au", "Au", "Au", "Au", "Au", "Au", "Au", "Au", "Au", "Au", "Au", "Au", "Au", "Au"], "cell": [[8.748961, 0.0, 0.0], [0.0, 9.672341, 0.0], [-1.45816, 0.322411, 20.203903]], "positions": [[1.462733, 0.82337, 15.901835], [1.465332, 3.448402, 17.048125], [0.008065, 1.247848, 18.374719], [0.009498, 3.867455, 19.557189], [2.92593, 1.353698, 0.654838], [2.927363, 3.973306, 1.837307], [1.470097, 1.772751, 3.163901], [1.472696, 4.397784, 4.310191], [0.010022, 3.039723, 14.536268], [1.473554, 0.843399, 13.15572], [1.470501, 3.47619, 12.028495], [0.010741, 1.298794, 10.679949], [2.924688, 3.92236, 9.532078], [1.464928, 1.744964, 8.183531], [1.461875, 4.377754, 7.056307], [2.925407, 2.181431, 5.675758], [2.920893, 5.65954, 15.901835], [2.923492, 8.284573, 17.048125], [1.466226, 6.084018, 18.374719], [1.467659, 8.703626, 19.557189], [4.384091, 6.189869, 0.654838], [4.385524, 8.809476, 1.837307], [2.928257, 6.608922, 3.163901], [2.930856, 9.233954, 4.310191], [1.468182, 7.875893, 14.536268], [2.931714, 5.67957, 13.15572], [2.928662, 8.31236, 12.028495], [1.468901, 6.134964, 10.679949], [4.382848, 8.75853, 9.532078], [2.923088, 6.581134, 8.183531], [2.920035, 9.213925, 7.056307], [4.383567, 7.017601, 5.675758], [4.379053, 0.82337, 15.901835], [4.381652, 3.448402, 17.048125], [2.924386, 1.247848, 18.374719], [2.925819, 3.867455, 19.557189], [5.842251, 1.353698, 0.654838], [5.843684, 3.973306, 1.837307], [4.386417, 1.772751, 3.163901], [4.389017, 4.397784, 4.310191], [2.926343, 3.039723, 14.536268], [4.389874, 0.843399, 13.15572], [4.386822, 3.47619, 12.028495], [2.927061, 1.298794, 10.679949], [5.841008, 3.92236, 9.532078], [4.381248, 1.744964, 8.183531], [4.378195, 4.377754, 7.056307], [5.841727, 2.181431, 5.675758], [5.837213, 5.65954, 15.901835], [5.839812, 8.284573, 17.048125], [4.382546, 6.084018, 18.374719], [4.383979, 8.703626, 19.557189], [7.300411, 6.189869, 0.654838], [7.301844, 8.809476, 1.837307], [5.844578, 6.608922, 3.163901], [5.847177, 9.233954, 4.310191], [4.384503, 7.875893, 14.536268], [5.848035, 5.67957, 13.15572], [5.844982, 8.31236, 12.028495], [4.385221, 6.134964, 10.679949], [7.299168, 8.75853, 9.532078], [5.839408, 6.581134, 8.183531], [5.836355, 9.213925, 7.056307], [7.299887, 7.017601, 5.675758], [7.295373, 0.82337, 15.901835], [7.297973, 3.448402, 17.048125], [5.840706, 1.247848, 18.374719], [5.842139, 3.867455, 19.557189], [0.00961, 1.353698, 0.654838], [0.011043, 3.973306, 1.837307], [7.302738, 1.772751, 3.163901], [7.305337, 4.397784, 4.310191], [5.842663, 3.039723, 14.536268], [7.306195, 0.843399, 13.15572], [7.303142, 3.47619, 12.028495], [5.843382, 1.298794, 10.679949], [0.008368, 3.92236, 9.532078], [7.297568, 1.744964, 8.183531], [7.294516, 4.377754, 7.056307], [0.009086, 2.181431, 5.675758], [0.004572, 5.65954, 15.901835], [0.007172, 8.284573, 17.048125], [7.298866, 6.084018, 18.374719], [7.300299, 8.703626, 19.557189], [1.46777, 6.189869, 0.654838], [1.469203, 8.809476, 1.837307], [0.011937, 6.608922, 3.163901], [0.014536, 9.233954, 4.310191], [7.300823, 7.875893, 14.536268], [0.015394, 5.67957, 13.15572], [0.012341, 8.31236, 12.028495], [7.301542, 6.134964, 10.679949], [1.466528, 8.75853, 9.532078], [0.006767, 6.581134, 8.183531], [0.003715, 9.213925, 7.056307], [1.467247, 7.017601, 5.675758]]}}, {"cell": "Σ11(113) tilt boundary with one Na", "site": "in place of one Au, 0.1 Å from site 3, with like sites only 2.92 Å apart, 12 neighbours at 2.92–3.04 Å and the next at 4.06", "energy_from_the_grain_eV": -0.088, "k_mesh": [4, 4, 2], "energy_eV": -1252021.1240812603, "stress_GPa": [[1.4414, 0.0182, -0.0652], [0.0182, 0.8774, -0.0878], [-0.0652, -0.0878, -0.0526]], "total_site_moment_bohr_magnetons": 0.0, "start_made_by": "relaxation in the learned potential PET-OMat", "start_angstrom": {"symbols": ["Au", "Au", "Au", "Au", "Au", "Au", "Au", "Au", "Au", "Au", "Au", "Au", "Au", "Au", "Au", "Au", "Au", "Au", "Au", "Au", "Au", "Au", "Au", "Au", "Au", "Au", "Au", "Au", "Au", "Au", "Au", "Na", "Au", "Au", "Au", "Au", "Au", "Au", "Au", "Au", "Au", "Au", "Au", "Au", "Au", "Au", "Au", "Au", "Au", "Au", "Au", "Au", "Au", "Au", "Au", "Au", "Au", "Au", "Au", "Au", "Au", "Au", "Au", "Au", "Au", "Au", "Au", "Au", "Au", "Au", "Au", "Au", "Au", "Au", "Au", "Au", "Au", "Au", "Au", "Au", "Au", "Au", "Au", "Au", "Au", "Au", "Au", "Au", "Au", "Au", "Au", "Au", "Au", "Au", "Au", "Au"], "cell": [[8.748961, 0.0, 0.0], [0.0, 9.672341, 0.0], [-1.45816, 0.322411, 20.203903]], "positions": [[1.467423, 0.805442, 15.904206], [1.465692, 3.426286, 17.054309], [0.012237, 1.23756, 18.380466], [0.008406, 3.857342, 19.559258], [2.92497, 1.339638, 0.664165], [2.923291, 3.970493, 1.832599], [1.46361, 1.832293, 3.167658], [1.487514, 4.472924, 4.319092], [0.008728, 3.023259, 14.544268], [1.471503, 0.833415, 13.156853], [1.471442, 3.466676, 12.037733], [0.011889, 1.311388, 10.679274], [2.924765, 3.918298, 9.545695], [1.460345, 1.804156, 8.190658], [1.479965, 4.451066, 7.055542], [2.922923, 2.193399, 5.681605], [2.917069, 5.641458, 15.908949], [2.926316, 8.268197, 17.053621], [1.470287, 6.068991, 18.377593], [1.472876, 8.694884, 19.565248], [4.3846, 6.165365, 0.643581], [4.38664, 8.77605, 1.852161], [2.930057, 6.617226, 3.145041], [2.919265, 9.250209, 4.314291], [1.469133, 7.864983, 14.543708], [2.936648, 5.665309, 13.168402], [2.930868, 8.300578, 12.031335], [1.463131, 6.13473, 10.71706], [4.384859, 8.727868, 9.527409], [2.927605, 6.589696, 8.211571], [2.907862, 9.231603, 7.064268], [4.384844, 6.979546, 5.678014], [4.382374, 0.804601, 15.904746], [4.379985, 3.427598, 17.051081], [2.927417, 1.228662, 18.380672], [2.926717, 3.843506, 19.560614], [5.844078, 1.339532, 0.664168], [5.847612, 3.971108, 1.832871], [4.386016, 1.734069, 3.153389], [4.387129, 4.355091, 4.29204], [2.925229, 3.021054, 14.541253], [4.388196, 0.82741, 13.157125], [4.388808, 3.456178, 12.035242], [2.927395, 1.283836, 10.681525], [5.846869, 3.919353, 9.545401], [4.382972, 1.709638, 8.203857], [4.380934, 4.339686, 7.079616], [5.842083, 2.192862, 5.68056], [5.830712, 5.642147, 15.903221], [5.84187, 8.271886, 17.050381], [4.382285, 6.069348, 18.372091], [4.386026, 8.693727, 19.564267], [7.310515, 6.192457, 0.62665], [7.310192, 8.820891, 1.840579], [5.843478, 6.617914, 3.143209], [5.860679, 9.250754, 4.313372], [4.385503, 7.862697, 14.540174], [5.849593, 5.666283, 13.164148], [5.843985, 8.300527, 12.029981], [4.387242, 6.110696, 10.698412], [7.308076, 8.767325, 9.539669], [5.839723, 6.58987, 8.210579], [5.84875, 9.231001, 7.063665], [7.303243, 7.109322, 5.680612], [7.299051, 0.808161, 15.904836], [7.295605, 3.430245, 17.052714], [5.842968, 1.236439, 18.380037], [5.842999, 3.857165, 19.557643], [0.009928, 1.366529, 0.665287], [0.009837, 4.011602, 1.842784], [7.309243, 1.832159, 3.168619], [7.28631, 4.473285, 4.319931], [5.840266, 3.022774, 14.540726], [7.30344, 0.832906, 13.157932], [7.305709, 3.466859, 12.036962], [5.846658, 1.283962, 10.680823], [0.011359, 3.958689, 9.536317], [7.305858, 1.804884, 8.188914], [7.280561, 4.451789, 7.055947], [0.008932, 2.276782, 5.680348], [0.005798, 5.643711, 15.918497], [0.010376, 8.274789, 17.054025], [7.297709, 6.07481, 18.358487], [7.303267, 8.708087, 19.556125], [1.45904, 6.192624, 0.627463], [1.463851, 8.820545, 1.841169], [0.012078, 6.655538, 3.162393], [0.01496, 9.306937, 4.310968], [7.300942, 7.863657, 14.54178], [0.017894, 5.665964, 13.185343], [0.013835, 8.308971, 12.040488], [7.314392, 6.136728, 10.714105], [1.461621, 8.765885, 9.541099], [0.010077, 6.626221, 8.193904], [0.004403, 9.286351, 7.06807], [1.464878, 7.109207, 5.681494]]}, "relaxed_by_dft_angstrom": {"symbols": ["Au", "Au", "Au", "Au", "Au", "Au", "Au", "Au", "Au", "Au", "Au", "Au", "Au", "Au", "Au", "Au", "Au", "Au", "Au", "Au", "Au", "Au", "Au", "Au", "Au", "Au", "Au", "Au", "Au", "Au", "Au", "Na", "Au", "Au", "Au", "Au", "Au", "Au", "Au", "Au", "Au", "Au", "Au", "Au", "Au", "Au", "Au", "Au", "Au", "Au", "Au", "Au", "Au", "Au", "Au", "Au", "Au", "Au", "Au", "Au", "Au", "Au", "Au", "Au", "Au", "Au", "Au", "Au", "Au", "Au", "Au", "Au", "Au", "Au", "Au", "Au", "Au", "Au", "Au", "Au", "Au", "Au", "Au", "Au", "Au", "Au", "Au", "Au", "Au", "Au", "Au", "Au", "Au", "Au", "Au", "Au"], "cell": [[8.748961, 0.0, 0.0], [0.0, 9.672341, 0.0], [-1.45816, 0.322411, 20.203903]], "positions": [[1.46658, 0.804274, 15.905907], [1.466852, 3.427037, 17.055214], [0.008194, 1.23644, 18.381183], [0.007404, 3.863354, 19.560866], [2.925715, 1.351626, 0.660589], [2.92632, 3.982235, 1.831722], [1.466713, 1.826991, 3.16617], [1.488529, 4.460163, 4.318517], [0.011338, 3.02138, 14.542665], [1.472234, 0.832852, 13.157938], [1.471139, 3.46935, 12.033596], [0.011369, 1.311065, 10.679511], [2.925779, 3.930837, 9.543679], [1.463039, 1.796555, 8.188793], [1.481379, 4.436083, 7.054792], [2.926953, 2.181209, 5.680815], [2.921149, 5.638527, 15.907073], [2.924751, 8.267039, 17.055243], [1.468149, 6.073736, 18.375759], [1.470172, 8.701514, 19.568111], [4.38519, 6.182165, 0.645602], [4.386072, 8.792795, 1.855552], [2.933626, 6.620984, 3.152031], [2.922932, 9.241155, 4.317016], [1.470439, 7.864544, 14.541672], [2.935084, 5.670447, 13.164566], [2.931563, 8.308284, 12.027891], [1.462127, 6.139629, 10.711273], [4.384145, 8.7473, 9.52272], [2.928725, 6.59334, 8.206184], [2.91598, 9.222187, 7.060436], [4.385093, 6.95925, 5.681401], [4.382035, 0.80321, 15.906948], [4.380996, 3.427616, 17.055673], [2.925163, 1.233586, 18.37875], [2.925581, 3.856177, 19.558917], [5.844067, 1.35033, 0.659442], [5.845472, 3.981674, 1.832445], [4.386814, 1.740719, 3.149636], [4.388051, 4.359012, 4.295015], [2.928609, 3.024068, 14.539091], [4.388481, 0.831179, 13.16047], [4.388521, 3.465124, 12.035272], [2.925847, 1.296682, 10.6849], [5.843533, 3.929946, 9.544707], [4.383139, 1.718456, 8.205748], [4.381513, 4.347694, 7.075362], [5.842953, 2.181336, 5.680083], [5.833052, 5.637372, 15.903667], [5.840433, 8.267503, 17.053514], [4.381763, 6.072922, 18.374248], [4.382094, 8.700505, 19.567247], [7.308683, 6.197613, 0.633591], [7.306514, 8.826851, 1.843781], [5.840433, 6.621226, 3.152491], [5.853286, 9.241276, 4.318171], [4.385708, 7.863813, 14.540335], [5.849273, 5.66891, 13.163814], [5.843217, 8.30836, 12.028155], [4.386123, 6.128967, 10.698623], [7.305485, 8.77135, 9.53789], [5.836612, 6.592832, 8.206476], [5.847457, 9.222401, 7.061518], [7.302008, 7.083607, 5.682087], [7.298864, 0.803489, 15.906459], [7.297679, 3.426983, 17.05415], [5.842158, 1.235795, 18.380435], [5.842637, 3.861847, 19.561382], [0.010029, 1.369204, 0.66481], [0.011378, 4.011603, 1.845143], [7.306281, 1.82658, 3.167437], [7.288243, 4.460431, 4.318911], [5.843207, 3.022248, 14.54128], [7.305501, 0.831876, 13.158727], [7.306284, 3.4679, 12.033449], [5.844913, 1.296157, 10.683873], [0.010517, 3.956412, 9.531677], [7.304153, 1.797344, 8.189999], [7.280609, 4.43654, 7.05508], [0.010258, 2.251478, 5.679108], [0.008556, 5.639074, 15.914852], [0.01016, 8.27004, 17.054738], [7.297075, 6.0712, 18.360281], [7.300326, 8.704332, 19.56164], [1.460229, 6.197773, 0.633514], [1.465299, 8.826541, 1.843136], [0.011531, 6.649195, 3.161794], [0.014304, 9.293487, 4.311651], [7.301659, 7.862532, 14.542571], [0.016584, 5.662325, 13.180417], [0.012474, 8.307081, 12.036358], [7.310131, 6.138771, 10.710918], [1.462992, 8.77206, 9.537015], [0.009155, 6.616034, 8.195476], [0.007028, 9.269863, 7.066375], [1.468429, 7.082755, 5.680822]]}}, {"cell": "Σ11(113) tilt boundary with one Na", "site": "in place of one Au, 0.0 Å from site 4, with like sites only 2.86 Å apart, 12 neighbours at 2.88–2.97 Å and the next at 4.02", "energy_from_the_grain_eV": -0.032, "k_mesh": [4, 4, 2], "energy_eV": -1252021.068674159, "stress_GPa": [[1.5088, 0.0215, -0.0642], [0.0215, 0.9046, -0.0858], [-0.0642, -0.0858, 0.0904]], "total_site_moment_bohr_magnetons": 0.0, "start_made_by": "relaxation in the learned potential PET-OMat", "start_angstrom": {"symbols": ["Au", "Au", "Au", "Au", "Au", "Au", "Au", "Au", "Au", "Au", "Au", "Au", "Na", "Au", "Au", "Au", "Au", "Au", "Au", "Au", "Au", "Au", "Au", "Au", "Au", "Au", "Au", "Au", "Au", "Au", "Au", "Au", "Au", "Au", "Au", "Au", "Au", "Au", "Au", "Au", "Au", "Au", "Au", "Au", "Au", "Au", "Au", "Au", "Au", "Au", "Au", "Au", "Au", "Au", "Au", "Au", "Au", "Au", "Au", "Au", "Au", "Au", "Au", "Au", "Au", "Au", "Au", "Au", "Au", "Au", "Au", "Au", "Au", "Au", "Au", "Au", "Au", "Au", "Au", "Au", "Au", "Au", "Au", "Au", "Au", "Au", "Au", "Au", "Au", "Au", "Au", "Au", "Au", "Au", "Au", "Au"], "cell": [[8.748961, 0.0, 0.0], [0.0, 9.672341, 0.0], [-1.45816, 0.322411, 20.203903]], "positions": [[1.465445, 0.805111, 15.911512], [1.466943, 3.437477, 17.053827], [0.010305, 1.239968, 18.38366], [0.010222, 3.867536, 19.561474], [2.924297, 1.358275, 0.66194], [2.928469, 3.985019, 1.822202], [1.468867, 1.790773, 3.17375], [1.476521, 4.42362, 4.284916], [-0.000227, 3.024628, 14.569479], [1.476878, 0.829937, 13.166194], [1.465099, 3.460394, 12.037437], [0.027026, 1.324019, 10.677668], [2.928733, 3.931652, 9.521951], [1.465228, 1.758032, 8.180108], [1.444413, 4.406253, 7.041339], [2.92587, 2.244113, 5.692983], [2.916953, 5.645371, 15.889799], [2.92555, 8.268294, 17.050164], [1.468947, 6.079016, 18.373996], [1.469648, 8.703526, 19.56103], [4.385704, 6.198966, 0.654578], [4.383351, 8.823054, 1.842769], [2.929103, 6.636537, 3.158706], [2.923208, 9.262702, 4.316726], [1.46686, 7.855807, 14.538078], [2.93502, 5.632147, 13.139365], [2.929982, 8.278528, 12.048481], [1.467708, 6.149205, 10.689437], [4.385586, 8.772179, 9.538138], [2.926098, 6.605643, 8.179623], [2.929194, 9.259896, 7.053342], [4.38177, 7.044188, 5.677609], [4.381625, 0.804666, 15.911758], [4.375999, 3.436988, 17.053304], [2.925551, 1.238965, 18.382135], [2.927205, 3.866743, 19.556025], [5.839682, 1.357344, 0.663269], [5.846274, 3.982745, 1.835686], [4.380242, 1.790628, 3.1741], [4.386312, 4.424186, 4.285552], [2.924404, 3.013401, 14.541846], [4.38453, 0.830469, 13.166182], [4.396781, 3.460645, 12.036739], [2.931006, 1.28919, 10.691476], [5.831399, 3.937388, 9.534208], [4.392203, 1.758715, 8.180225], [4.401457, 4.406512, 7.04134], [5.842647, 2.190243, 5.678985], [5.832805, 5.643256, 15.906007], [5.840134, 8.268704, 17.055437], [4.380713, 6.079884, 18.374149], [4.385953, 8.703074, 19.563567], [7.300392, 6.197524, 0.657474], [7.299761, 8.818657, 1.847671], [5.847074, 6.627017, 3.167297], [5.839052, 9.248689, 4.318618], [4.386465, 7.856671, 14.538312], [5.850807, 5.676826, 13.16019], [5.858181, 8.338358, 12.045375], [4.392498, 6.150144, 10.68917], [7.304328, 8.775903, 9.547118], [5.834266, 6.581666, 8.204642], [5.856344, 9.199184, 7.061217], [7.301716, 7.004956, 5.684354], [7.297779, 0.800358, 15.913002], [7.295427, 3.434744, 17.075203], [5.841227, 1.238964, 18.383859], [5.83828, 3.866945, 19.562729], [0.007267, 1.358373, 0.6639], [0.007252, 3.983591, 1.835631], [7.299135, 1.78447, 3.171935], [7.305615, 4.408131, 4.311382], [5.84915, 3.02501, 14.568796], [7.305207, 0.870654, 13.164313], [7.305397, 3.489361, 12.033856], [5.834894, 1.32487, 10.677692], [0.024902, 3.936336, 9.53349], [7.303258, 1.750707, 8.182743], [7.296566, 4.382925, 7.064239], [0.009024, 2.191148, 5.679363], [0.000579, 5.643475, 15.906325], [0.010361, 8.269336, 17.054513], [7.298671, 6.080304, 18.378448], [7.301377, 8.703676, 19.565213], [1.467848, 6.199543, 0.654684], [1.466974, 8.823268, 1.844025], [0.010966, 6.627178, 3.167639], [0.00744, 9.248539, 4.319821], [7.300767, 7.865336, 14.544746], [0.0181, 5.676584, 13.160996], [0.002208, 8.337954, 12.045264], [7.305253, 6.147549, 10.69449], [1.475267, 8.771352, 9.538595], [0.019597, 6.581347, 8.204348], [0.001517, 9.199025, 7.062185], [1.472417, 7.04334, 5.676903]]}, "relaxed_by_dft_angstrom": {"symbols": ["Au", "Au", "Au", "Au", "Au", "Au", "Au", "Au", "Au", "Au", "Au", "Au", "Na", "Au", "Au", "Au", "Au", "Au", "Au", "Au", "Au", "Au", "Au", "Au", "Au", "Au", "Au", "Au", "Au", "Au", "Au", "Au", "Au", "Au", "Au", "Au", "Au", "Au", "Au", "Au", "Au", "Au", "Au", "Au", "Au", "Au", "Au", "Au", "Au", "Au", "Au", "Au", "Au", "Au", "Au", "Au", "Au", "Au", "Au", "Au", "Au", "Au", "Au", "Au", "Au", "Au", "Au", "Au", "Au", "Au", "Au", "Au", "Au", "Au", "Au", "Au", "Au", "Au", "Au", "Au", "Au", "Au", "Au", "Au", "Au", "Au", "Au", "Au", "Au", "Au", "Au", "Au", "Au", "Au", "Au", "Au"], "cell": [[8.748961, 0.0, 0.0], [0.0, 9.672341, 0.0], [-1.45816, 0.322411, 20.203903]], "positions": [[1.463514, 0.807662, 15.907437], [1.468921, 3.43709, 17.055655], [0.007612, 1.239097, 18.380283], [0.00907, 3.865799, 19.564328], [2.925066, 1.357553, 0.658027], [2.9278, 3.983834, 1.830078], [1.471207, 1.7941, 3.173101], [1.47845, 4.424465, 4.295215], [0.004845, 3.032598, 14.563425], [1.478483, 0.84406, 13.161326], [1.468824, 3.472109, 12.024041], [0.025249, 1.323006, 10.674001], [2.9277, 3.934012, 9.509741], [1.464821, 1.750988, 8.182031], [1.442064, 4.397744, 7.050396], [2.927563, 2.234977, 5.698113], [2.920698, 5.647712, 15.892582], [2.924157, 8.269615, 17.052351], [1.467447, 6.075406, 18.375889], [1.466723, 8.700189, 19.562346], [4.384509, 6.197497, 0.655644], [4.384227, 8.823747, 1.842571], [2.92842, 6.638176, 3.16189], [2.9284, 9.264631, 4.317509], [1.469017, 7.863814, 14.538282], [2.933915, 5.644618, 13.142306], [2.929564, 8.292648, 12.046164], [1.468647, 6.148283, 10.691321], [4.381694, 8.767994, 9.538234], [2.925829, 6.590116, 8.190647], [2.926289, 9.245984, 7.055441], [4.380859, 7.034236, 5.682492], [4.381673, 0.808621, 15.907981], [4.377328, 3.438261, 17.05479], [2.923723, 1.237621, 18.379379], [2.92576, 3.863945, 19.561117], [5.841298, 1.357794, 0.659241], [5.843848, 3.982788, 1.839885], [4.382658, 1.793159, 3.172697], [4.38217, 4.423379, 4.295299], [2.927183, 3.025364, 14.539132], [4.38511, 0.843074, 13.162137], [4.392946, 3.470477, 12.022864], [2.929657, 1.302413, 10.685804], [5.82548, 3.936138, 9.532802], [4.390255, 1.750866, 8.182905], [4.407386, 4.396962, 7.050615], [5.84583, 2.184994, 5.680257], [5.837316, 5.644215, 15.905379], [5.838714, 8.267792, 17.055224], [4.380389, 6.076377, 18.376425], [4.38399, 8.701742, 19.56317], [7.300206, 6.195487, 0.659648], [7.300352, 8.820301, 1.845938], [5.845782, 6.626307, 3.168017], [5.842416, 9.248822, 4.317499], [4.385644, 7.863714, 14.536498], [5.848584, 5.679683, 13.159025], [5.856576, 8.341359, 12.045693], [4.388586, 6.147837, 10.691377], [7.302397, 8.77014, 9.546546], [5.834644, 6.577577, 8.208773], [5.85453, 9.19378, 7.061097], [7.301701, 7.000669, 5.684491], [7.297366, 0.801574, 15.909148], [7.297429, 3.436351, 17.071988], [5.839568, 1.239814, 18.378308], [5.837727, 3.865752, 19.565144], [0.007824, 1.358793, 0.660218], [0.008915, 3.982522, 1.839183], [7.301692, 1.785656, 3.168653], [7.304984, 4.407551, 4.312939], [5.850691, 3.031962, 14.562412], [7.306157, 0.877044, 13.159494], [7.306441, 3.490747, 12.025901], [5.834021, 1.322284, 10.674191], [0.030717, 3.937126, 9.533353], [7.302327, 1.746947, 8.183779], [7.298462, 4.378997, 7.066699], [0.009533, 2.18531, 5.680016], [0.003315, 5.644311, 15.906337], [0.009032, 8.268134, 17.056701], [7.297153, 6.077903, 18.380366], [7.297978, 8.702738, 19.56552], [1.467149, 6.19747, 0.657328], [1.46822, 8.824756, 1.842975], [0.010668, 6.626707, 3.168471], [0.012494, 9.249124, 4.317203], [7.301967, 7.868265, 14.543675], [0.019113, 5.681301, 13.159423], [0.003238, 8.341873, 12.045237], [7.303083, 6.143453, 10.697169], [1.47377, 8.768293, 9.538833], [0.017724, 6.57735, 8.208382], [-0.002599, 9.193157, 7.060422], [1.474421, 7.03692, 5.682001]]}}, {"cell": "Σ11(113) tilt boundary with one Na", "site": "in place of one Au, 0.1 Å from site 1, with like sites only 2.75 Å apart, 11 neighbours at 2.75–2.99 Å and the next at 3.92", "energy_from_the_grain_eV": 0.014, "k_mesh": [4, 4, 2], "energy_eV": -1252021.023329249, "stress_GPa": [[1.4743, 0.0152, -0.0639], [0.0152, 0.8326, -0.1285], [-0.0639, -0.1285, 0.0441]], "total_site_moment_bohr_magnetons": 0.0, "start_made_by": "relaxation in the learned potential PET-OMat", "start_angstrom": {"symbols": ["Au", "Au", "Au", "Au", "Au", "Au", "Au", "Au", "Au", "Au", "Au", "Au", "Au", "Au", "Au", "Au", "Au", "Au", "Au", "Au", "Au", "Au", "Au", "Au", "Au", "Au", "Au", "Au", "Au", "Au", "Au", "Au", "Au", "Au", "Au", "Au", "Au", "Au", "Au", "Au", "Au", "Au", "Au", "Au", "Au", "Au", "Na", "Au", "Au", "Au", "Au", "Au", "Au", "Au", "Au", "Au", "Au", "Au", "Au", "Au", "Au", "Au", "Au", "Au", "Au", "Au", "Au", "Au", "Au", "Au", "Au", "Au", "Au", "Au", "Au", "Au", "Au", "Au", "Au", "Au", "Au", "Au", "Au", "Au", "Au", "Au", "Au", "Au", "Au", "Au", "Au", "Au", "Au", "Au", "Au", "Au"], "cell": [[8.748961, 0.0, 0.0], [0.0, 9.672341, 0.0], [-1.45816, 0.322411, 20.203903]], "positions": [[1.462062, 0.804231, 15.910603], [1.46775, 3.430749, 17.056154], [0.009455, 1.22365, 18.381213], [-0.000269, 3.847283, 19.54905], [2.92588, 1.322408, 0.654492], [2.902674, 3.945442, 1.800593], [1.462275, 1.771453, 3.158567], [1.511199, 4.39014, 4.348734], [0.008289, 3.025614, 14.568591], [1.473392, 0.839946, 13.165514], [1.469667, 3.484813, 12.065727], [0.012495, 1.351072, 10.698068], [2.932241, 3.947854, 9.523655], [1.47984, 1.804431, 8.185061], [1.454491, 4.425292, 7.094817], [2.932331, 2.195134, 5.668114], [2.915607, 5.644087, 15.898249], [2.921817, 8.261735, 17.05277], [1.466177, 6.064524, 18.377989], [1.468676, 8.675949, 19.56448], [4.385052, 6.16362, 0.662304], [4.386509, 8.78417, 1.842936], [2.925377, 6.598995, 3.172747], [2.909625, 9.244805, 4.29958], [1.466378, 7.867271, 14.541217], [2.939468, 5.682493, 13.149267], [2.931049, 8.316711, 12.02903], [1.475508, 6.164214, 10.686292], [4.384513, 8.766486, 9.544437], [2.924932, 6.635234, 8.188064], [2.919432, 9.267649, 7.063392], [4.382639, 7.133237, 5.660784], [4.376721, 0.803927, 15.908551], [4.377566, 3.431362, 17.046731], [2.925117, 1.222714, 18.379574], [2.928672, 3.845533, 19.551932], [5.842409, 1.322943, 0.654789], [5.872539, 3.945585, 1.801986], [4.388781, 1.750922, 3.155015], [4.392077, 4.387884, 4.213263], [2.927123, 3.030107, 14.540255], [4.388888, 0.838589, 13.163844], [4.389701, 3.474607, 12.027294], [2.934152, 1.322062, 10.689719], [5.841139, 3.948235, 9.524316], [4.38473, 1.788393, 8.189836], [4.385001, 4.45102, 6.977361], [5.840542, 2.19331, 5.667239], [5.832607, 5.645339, 15.899067], [5.836937, 8.263004, 17.054411], [4.383688, 6.06451, 18.376093], [4.384764, 8.675952, 19.564125], [7.306151, 6.171174, 0.666079], [7.310016, 8.786856, 1.84509], [5.851371, 6.599278, 3.172427], [5.870887, 9.243719, 4.298737], [4.381369, 7.866193, 14.537509], [5.845946, 5.682189, 13.149513], [5.843229, 8.316468, 12.028667], [4.388687, 6.12536, 10.658119], [7.310173, 8.825448, 9.550945], [5.844765, 6.634443, 8.189972], [5.841193, 9.266118, 7.062514], [7.287166, 7.02229, 5.704029], [7.291494, 0.803194, 15.913043], [7.291236, 3.430477, 17.051693], [5.838698, 1.223559, 18.380439], [5.852723, 3.848005, 19.548669], [0.009131, 1.338538, 0.654136], [0.013457, 3.967008, 1.869566], [7.316308, 1.77114, 3.158268], [7.272201, 4.389854, 4.348983], [5.836694, 3.031084, 14.54196], [7.303023, 0.840073, 13.167123], [7.308644, 3.485293, 12.066634], [5.840966, 1.322004, 10.689196], [0.012403, 3.964666, 9.572315], [7.28838, 1.803617, 8.183014], [7.311599, 4.425216, 7.095378], [0.012612, 2.217401, 5.679653], [-0.000538, 5.644567, 15.907221], [0.005134, 8.264364, 17.054922], [7.29826, 6.070066, 18.379284], [7.30181, 8.68281, 19.5661], [1.463966, 6.171354, 0.667375], [1.462713, 8.786961, 1.845464], [0.013507, 6.579951, 3.20572], [0.016247, 9.22519, 4.325384], [7.296662, 7.866744, 14.54154], [0.018328, 5.6886, 13.162405], [0.0123, 8.325547, 12.036584], [7.303702, 6.164687, 10.686158], [1.459351, 8.825703, 9.551109], [0.010795, 6.64872, 8.214168], [0.006109, 9.270076, 7.067145], [1.477739, 7.022905, 5.703902]]}, "relaxed_by_dft_angstrom": {"symbols": ["Au", "Au", "Au", "Au", "Au", "Au", "Au", "Au", "Au", "Au", "Au", "Au", "Au", "Au", "Au", "Au", "Au", "Au", "Au", "Au", "Au", "Au", "Au", "Au", "Au", "Au", "Au", "Au", "Au", "Au", "Au", "Au", "Au", "Au", "Au", "Au", "Au", "Au", "Au", "Au", "Au", "Au", "Au", "Au", "Au", "Au", "Na", "Au", "Au", "Au", "Au", "Au", "Au", "Au", "Au", "Au", "Au", "Au", "Au", "Au", "Au", "Au", "Au", "Au", "Au", "Au", "Au", "Au", "Au", "Au", "Au", "Au", "Au", "Au", "Au", "Au", "Au", "Au", "Au", "Au", "Au", "Au", "Au", "Au", "Au", "Au", "Au", "Au", "Au", "Au", "Au", "Au", "Au", "Au", "Au", "Au"], "cell": [[8.748961, 0.0, 0.0], [0.0, 9.672341, 0.0], [-1.45816, 0.322411, 20.203903]], "positions": [[1.466516, 0.800234, 15.90599], [1.468144, 3.425471, 17.059232], [0.008272, 1.224091, 18.377528], [0.000151, 3.84832, 19.555108], [2.925799, 1.330495, 0.657066], [2.908072, 3.950885, 1.816205], [1.462387, 1.773679, 3.161295], [1.504706, 4.391028, 4.341274], [0.011075, 3.026918, 14.562267], [1.473477, 0.845532, 13.159992], [1.469016, 3.489738, 12.057123], [0.011431, 1.350125, 10.690395], [2.930121, 3.959074, 9.516], [1.479953, 1.795664, 8.181475], [1.462379, 4.415404, 7.083618], [2.930774, 2.186862, 5.678363], [2.920487, 5.638433, 15.904317], [2.924251, 8.25781, 17.055966], [1.464332, 6.062058, 18.379087], [1.468159, 8.681333, 19.564744], [4.383932, 6.168366, 0.662741], [4.387011, 8.794563, 1.844874], [2.928265, 6.603242, 3.168291], [2.914654, 9.239144, 4.302435], [1.469374, 7.867418, 14.540679], [2.938254, 5.689079, 13.154093], [2.929931, 8.321828, 12.029722], [1.47053, 6.16332, 10.685362], [4.384772, 8.77861, 9.547538], [2.925232, 6.628116, 8.191422], [2.923183, 9.250889, 7.062266], [4.387191, 7.092059, 5.666647], [4.378747, 0.801688, 15.903914], [4.379881, 3.42368, 17.056206], [2.923999, 1.223348, 18.378469], [2.925143, 3.845382, 19.563657], [5.84322, 1.330668, 0.65743], [5.86379, 3.950703, 1.816682], [4.387813, 1.76118, 3.165625], [4.389285, 4.395949, 4.247292], [2.929612, 3.036169, 14.540867], [4.387928, 0.848925, 13.157858], [4.387844, 3.489514, 12.023997], [2.93013, 1.334845, 10.687079], [5.83994, 3.956918, 9.515734], [4.383972, 1.785012, 8.190581], [4.383231, 4.438058, 6.995469], [5.84262, 2.188131, 5.678947], [5.836773, 5.639846, 15.904699], [5.838942, 8.261003, 17.054136], [4.381138, 6.061119, 18.379185], [4.381909, 8.681314, 19.564948], [7.302613, 6.17818, 0.66258], [7.308083, 8.795635, 1.845005], [5.847881, 6.602877, 3.168798], [5.86548, 9.239706, 4.303757], [4.384243, 7.87298, 14.539299], [5.842529, 5.689828, 13.154644], [5.843778, 8.322904, 12.029076], [4.387349, 6.139222, 10.662503], [7.308499, 8.818538, 9.551396], [5.843811, 6.628456, 8.19063], [5.841567, 9.251754, 7.062451], [7.293108, 7.016033, 5.697488], [7.294404, 0.801605, 15.905968], [7.294503, 3.426122, 17.052124], [5.838885, 1.223494, 18.377184], [5.848224, 3.848119, 19.555821], [0.010379, 1.343254, 0.652812], [0.011957, 3.975078, 1.862367], [7.313588, 1.773003, 3.161467], [7.275588, 4.391246, 4.340018], [5.838369, 3.034936, 14.541125], [7.304985, 0.846048, 13.160091], [7.305982, 3.489958, 12.05799], [5.841093, 1.33331, 10.688572], [0.011336, 3.958137, 9.557706], [7.288273, 1.795393, 8.183354], [7.303178, 4.414367, 7.082978], [0.011635, 2.201572, 5.678557], [0.002958, 5.641366, 15.906721], [0.006601, 8.263386, 17.054864], [7.297893, 6.067179, 18.379473], [7.299119, 8.685647, 19.564828], [1.465629, 6.179478, 0.663298], [1.464023, 8.796067, 1.84546], [0.01285, 6.58932, 3.192452], [0.015773, 9.226813, 4.325406], [7.300378, 7.867179, 14.539881], [0.016374, 5.687986, 13.160013], [0.012736, 8.325358, 12.034066], [7.30178, 6.161847, 10.685544], [1.461943, 8.819266, 9.54983], [0.010111, 6.631186, 8.206298], [0.0074, 9.252887, 7.070008], [1.481658, 7.015642, 5.696249]]}}, {"cell": "clean Σ5(100) twist boundary", "k_mesh": [4, 4, 2], "energy_eV": -1316346.947718376, "stress_GPa": [[1.8846, -0.038, -0.0541], [-0.038, 1.7833, 0.018], [-0.0541, 0.018, 0.1908]], "total_site_moment_bohr_magnetons": 0.0, "start_made_by": "relaxation in the learned potential PET-OMat", "start_angstrom": {"symbols": ["Au", "Au", "Au", "Au", "Au", "Au", "Au", "Au", "Au", "Au", "Au", "Au", "Au", "Au", "Au", "Au", "Au", "Au", "Au", "Au", "Au", "Au", "Au", "Au", "Au", "Au", "Au", "Au", "Au", "Au", "Au", "Au", "Au", "Au", "Au", "Au", "Au", "Au", "Au", "Au", "Au", "Au", "Au", "Au", "Au", "Au", "Au", "Au", "Au", "Au", "Au", "Au", "Au", "Au", "Au", "Au", "Au", "Au", "Au", "Au", "Au", "Au", "Au", "Au", "Au", "Au", "Au", "Au", "Au", "Au", "Au", "Au", "Au", "Au", "Au", "Au", "Au", "Au", "Au", "Au", "Au", "Au", "Au", "Au", "Au", "Au", "Au", "Au", "Au", "Au", "Au", "Au", "Au", "Au", "Au", "Au", "Au", "Au", "Au", "Au"], "cell": [[8.748961, -2.91632, 0.0], [2.91632, 8.748961, 0.0], [1.749792, -0.583264, 21.268301]], "positions": [[10.52832, 2.248546, 17.20622], [4.685574, 2.324675, 16.860195], [4.673985, 5.31329, 17.206249], [7.675675, 2.337467, 17.205697], [10.43812, -0.601266, 17.205359], [11.928068, 3.802462, 19.191777], [6.127068, 3.735578, 19.197805], [9.05504, 0.870618, 19.289798], [3.24663, 0.924336, 19.188972], [3.276237, 3.7679, 19.193999], [0.018773, 0.001207, 0.010574], [10.527249, -0.582976, 21.277035], [10.520151, 2.338549, 21.267928], [2.93247, 2.913242, 0.02152], [2.925372, 5.834768, 0.012413], [1.524553, 1.449329, 2.097671], [10.176384, 1.483891, 2.09545], [10.205991, 4.327455, 2.100476], [4.397581, 4.381173, 1.99965], [7.325553, 1.516214, 2.091643], [2.9243, 3.003246, 4.083229], [3.014501, 5.853057, 4.08409], [5.776946, 2.914324, 4.083752], [8.778636, -0.061499, 4.0832], [8.767047, 2.927117, 4.429254], [2.695462, 1.97962, 14.71824], [10.855504, 3.252784, 14.71735], [4.333188, 4.31359, 14.71738], [6.668658, 2.67314, 14.717902], [9.053063, 0.868845, 15.063404], [4.685056, 2.32728, 12.633801], [4.145741, 6.396571, 12.731822], [9.364015, -1.114792, 12.734627], [8.74641, 2.862464, 12.725794], [11.046468, 1.177823, 12.729601], [9.642631, -3.206745, 10.644724], [9.058894, 0.871101, 10.633778], [2.635133, 2.047729, 10.646564], [10.817488, 3.204062, 10.642885], [4.393726, 4.380691, 10.655671], [8.767564, 2.924512, 8.655648], [2.406153, 4.073968, 8.559848], [4.706211, 2.389328, 8.563655], [4.088606, 6.366584, 8.554822], [9.30688, -1.14478, 8.557627], [10.757159, 3.272172, 6.571209], [4.399557, 4.382946, 6.226045], [6.783963, 2.578652, 6.571547], [9.119432, 0.938202, 6.572069], [2.597117, 1.999008, 6.572098], [4.695679, -0.667775, 17.20622], [10.518215, 5.240995, 16.860195], [7.590305, -0.519351, 17.206249], [1.843034, -0.578853, 17.205697], [7.521799, 5.231375, 17.205359], [6.095427, 0.886142, 19.191777], [9.043388, -2.097063, 19.197805], [6.138719, 6.703259, 19.289798], [9.079271, 3.840657, 19.188972], [9.108878, 6.684221, 19.193999], [5.851414, 2.917528, 0.010574], [7.610928, 5.249665, 21.277035], [4.68751, -0.577771, 21.267928], [8.765111, 5.829563, 0.02152], [5.841692, 0.002127, 0.012413], [7.357194, 4.36565, 2.097671], [4.343743, -1.432429, 2.09545], [4.37335, 1.411135, 2.100476], [7.313901, -1.451468, 1.99965], [4.409232, 7.348855, 2.091643], [8.756941, 5.919566, 4.083229], [5.930821, 0.020416, 4.08409], [11.609587, 5.830644, 4.083752], [5.862316, 5.771142, 4.0832], [2.934406, 0.010796, 4.429254], [8.528103, 4.89594, 14.71824], [5.022863, 0.336463, 14.71735], [7.249509, -1.519051, 14.71738], [9.584978, -3.159501, 14.717902], [6.136743, 6.701486, 15.063404], [10.517697, 5.2436, 12.633801], [7.062061, 0.56393, 12.731822], [6.447695, 4.717849, 12.734627], [2.913769, -0.053857, 12.725794], [5.213827, -1.738497, 12.729601], [6.72631, 2.625896, 10.644724], [6.142574, 6.703742, 10.633778], [8.467774, 4.96405, 10.646564], [4.984847, 0.287742, 10.642885], [7.310047, -1.45195, 10.655671], [2.934923, 0.008191, 8.655648], [5.322473, -1.758673, 8.559848], [10.538852, 5.305648, 8.563655], [7.004926, 0.533943, 8.554822], [6.39056, 4.687861, 8.557627], [4.924518, 0.355851, 6.571209], [7.315878, -1.449695, 6.226045], [3.867642, 8.411293, 6.571547], [6.203112, 6.770843, 6.572069], [8.429758, 4.915328, 6.572098]]}, "relaxed_by_dft_angstrom": {"symbols": ["Au", "Au", "Au", "Au", "Au", "Au", "Au", "Au", "Au", "Au", "Au", "Au", "Au", "Au", "Au", "Au", "Au", "Au", "Au", "Au", "Au", "Au", "Au", "Au", "Au", "Au", "Au", "Au", "Au", "Au", "Au", "Au", "Au", "Au", "Au", "Au", "Au", "Au", "Au", "Au", "Au", "Au", "Au", "Au", "Au", "Au", "Au", "Au", "Au", "Au", "Au", "Au", "Au", "Au", "Au", "Au", "Au", "Au", "Au", "Au", "Au", "Au", "Au", "Au", "Au", "Au", "Au", "Au", "Au", "Au", "Au", "Au", "Au", "Au", "Au", "Au", "Au", "Au", "Au", "Au", "Au", "Au", "Au", "Au", "Au", "Au", "Au", "Au", "Au", "Au", "Au", "Au", "Au", "Au", "Au", "Au", "Au", "Au", "Au", "Au"], "cell": [[8.748961, -2.91632, 0.0], [2.91632, 8.748961, 0.0], [1.749792, -0.583264, 21.268301]], "positions": [[10.526207, 2.264002, 17.208182], [4.684093, 2.327112, 16.847706], [4.674184, 5.304876, 17.207951], [7.659124, 2.337966, 17.210229], [10.451172, -0.59909, 17.207412], [11.932421, 3.810074, 19.191038], [6.125629, 3.748337, 19.205041], [9.05925, 0.8701, 19.289341], [3.245659, 0.915497, 19.188831], [3.271506, 3.769402, 19.191925], [0.018774, 0.001207, 0.010574], [10.532606, -0.584734, 21.27878], [10.524332, 2.340078, 21.271041], [2.928289, 2.911713, 0.018408], [2.920015, 5.836526, 0.010669], [1.5202, 1.441717, 2.098411], [10.181115, 1.48239, 2.097524], [10.206961, 4.336295, 2.100617], [4.393371, 4.381691, 2.000107], [7.326992, 1.503454, 2.084407], [2.926414, 2.98779, 4.081267], [3.001449, 5.850881, 4.082037], [5.793497, 2.913825, 4.07922], [8.778437, -0.053084, 4.081498], [8.768527, 2.92468, 4.441743], [2.686326, 1.989192, 14.716188], [10.850295, 3.246172, 14.715649], [4.344153, 4.324686, 14.715418], [6.682198, 2.663608, 14.71337], [9.05571, 0.869907, 15.075893], [4.681378, 2.329391, 12.634258], [4.146825, 6.405272, 12.732562], [9.359488, -1.122446, 12.734768], [8.755216, 2.871808, 12.718558], [11.051153, 1.176186, 12.731675], [9.642631, -3.206745, 10.644724], [9.061322, 0.867369, 10.63689], [2.629792, 2.049537, 10.64482], [10.822828, 3.202255, 10.644629], [4.391299, 4.384423, 10.652558], [8.771243, 2.922401, 8.655191], [2.401467, 4.075605, 8.557774], [4.697404, 2.379983, 8.570891], [4.093133, 6.374237, 8.554681], [9.305796, -1.153481, 8.556887], [10.766295, 3.262599, 6.573261], [4.396911, 4.381885, 6.213555], [6.770423, 2.588183, 6.576078], [9.108468, 0.927105, 6.574031], [2.602325, 2.005619, 6.5738], [4.693566, -0.652319, 17.208182], [10.516734, 5.243432, 16.847706], [7.590505, -0.527765, 17.207951], [1.826484, -0.578354, 17.210229], [7.534852, 5.233551, 17.207412], [6.09978, 0.893754, 19.191038], [9.041949, -2.084303, 19.205041], [6.142929, 6.702741, 19.289341], [9.0783, 3.831817, 19.188831], [9.104147, 6.685722, 19.191925], [5.851414, 2.917528, 0.010574], [7.616285, 5.247906, 21.27878], [4.691691, -0.576242, 21.271041], [8.760929, 5.828033, 0.018408], [5.836336, 0.003885, 0.010669], [7.352841, 4.358038, 2.098411], [4.348474, -1.433931, 2.097524], [4.374321, 1.419974, 2.100617], [7.309692, -1.450949, 2.000107], [4.410671, 7.336095, 2.084407], [8.759055, 5.90411, 4.081267], [5.917769, 0.018241, 4.082037], [11.626137, 5.830146, 4.07922], [5.862116, 5.779556, 4.081498], [2.935887, 0.008359, 4.441743], [8.518966, 4.905513, 14.716188], [5.017655, 0.329852, 14.715649], [7.260473, -1.507954, 14.715418], [9.598518, -3.169032, 14.71337], [6.139389, 6.702547, 15.075893], [10.514018, 5.245711, 12.634258], [7.063145, 0.572632, 12.732562], [6.443167, 4.710195, 12.734768], [2.922576, -0.044512, 12.718558], [5.218513, -1.740134, 12.731675], [6.72631, 2.625896, 10.644724], [6.145001, 6.700009, 10.63689], [8.462433, 4.965857, 10.64482], [4.990188, 0.285934, 10.644629], [7.307619, -1.448218, 10.652558], [2.938603, 0.00608, 8.655191], [5.317788, -1.757035, 8.557774], [10.530045, 5.296304, 8.570891], [7.009453, 0.541597, 8.554681], [6.389475, 4.67916, 8.556887], [4.933654, 0.346279, 6.573261], [7.313232, -1.450756, 6.213555], [3.854103, 8.420824, 6.576078], [6.192147, 6.759746, 6.574031], [8.434966, 4.92194, 6.5738]]}}, {"cell": "Σ5(100) twist boundary with one Na", "site": "in place of one Au, 0.1 Å from site 2, 12 neighbours at 3.01–3.07 Å and the next at 3.99", "energy_from_the_grain_eV": -0.212, "k_mesh": [4, 4, 2], "energy_eV": -1304673.089505213, "stress_GPa": [[1.5805, -0.0304, -0.0625], [-0.0304, 1.4863, 0.0183], [-0.0625, 0.0183, -0.0328]], "total_site_moment_bohr_magnetons": 0.0, "start_made_by": "relaxation in the learned potential PET-OMat", "start_angstrom": {"symbols": ["Au", "Au", "Au", "Au", "Au", "Au", "Au", "Au", "Au", "Au", "Au", "Au", "Au", "Au", "Au", "Au", "Au", "Au", "Au", "Au", "Au", "Au", "Au", "Au", "Na", "Au", "Au", "Au", "Au", "Au", "Au", "Au", "Au", "Au", "Au", "Au", "Au", "Au", "Au", "Au", "Au", "Au", "Au", "Au", "Au", "Au", "Au", "Au", "Au", "Au", "Au", "Au", "Au", "Au", "Au", "Au", "Au", "Au", "Au", "Au", "Au", "Au", "Au", "Au", "Au", "Au", "Au", "Au", "Au", "Au", "Au", "Au", "Au", "Au", "Au", "Au", "Au", "Au", "Au", "Au", "Au", "Au", "Au", "Au", "Au", "Au", "Au", "Au", "Au", "Au", "Au", "Au", "Au", "Au", "Au", "Au", "Au", "Au", "Au", "Au"], "cell": [[8.748961, -2.91632, 0.0], [2.91632, 8.748961, 0.0], [1.749792, -0.583264, 21.268301]], "positions": [[10.536753, 2.269994, 17.215859], [4.684472, 2.331399, 16.850307], [4.678708, 5.309345, 17.213703], [7.670459, 2.33931, 17.209937], [10.460943, -0.588912, 17.213875], [11.941923, 3.811106, 19.200703], [6.128152, 3.745238, 19.19548], [9.066225, 0.875921, 19.29541], [3.260226, 0.919121, 19.176082], [3.274752, 3.774932, 19.204418], [0.038025, 0.012185, -0.004148], [10.535671, -0.594121, 21.271257], [10.528843, 2.342826, 21.285199], [2.938444, 2.900562, 0.005886], [2.940192, 5.838399, 0.003614], [1.513094, 1.424566, 2.105445], [10.185852, 1.470256, 2.071393], [10.2282, 4.342398, 2.073493], [4.394889, 4.384577, 1.997669], [7.312126, 1.502338, 2.060658], [2.829409, 3.021036, 4.10998], [3.084254, 5.838513, 4.092474], [5.712776, 2.93587, 4.088006], [8.75918, -0.13003, 4.088819], [8.770299, 2.92434, 4.367078], [2.676987, 1.993447, 14.71918], [10.84205, 3.251749, 14.721826], [4.33374, 4.32935, 14.725643], [6.67925, 2.674057, 14.721125], [9.056368, 0.87731, 15.078636], [4.678814, 2.34447, 12.645582], [4.145894, 6.407478, 12.747584], [9.347908, -1.114379, 12.747133], [8.749315, 2.880576, 12.716606], [11.042045, 1.185828, 12.738677], [9.640448, -3.218212, 10.666286], [9.053459, 0.879102, 10.636165], [2.61321, 2.055673, 10.669461], [10.814519, 3.202604, 10.640693], [4.386581, 4.392208, 10.669028], [8.768968, 2.92327, 8.622072], [2.391163, 4.078035, 8.564786], [4.669172, 2.384473, 8.607914], [4.115745, 6.376523, 8.590492], [9.30336, -1.175321, 8.59565], [10.788981, 3.239535, 6.583322], [4.394133, 4.384814, 6.24478], [6.74012, 2.611583, 6.586093], [9.082443, 0.90128, 6.582794], [2.59209, 2.00079, 6.594867], [4.706939, -0.658236, 17.199186], [10.517551, 5.245226, 16.852194], [7.605911, -0.524836, 17.206171], [1.835494, -0.573793, 17.203746], [7.536436, 5.228233, 17.206289], [6.108408, 0.887728, 19.180944], [9.049975, -2.085539, 19.193541], [6.151559, 6.712638, 19.279555], [9.085418, 3.829682, 19.195709], [9.11032, 6.681381, 19.178941], [5.843396, 2.920403, 0.004023], [7.616476, 5.260165, 21.262129], [4.698711, -0.575661, 21.274086], [8.768084, 5.841659, 0.010579], [5.83005, 0.000529, -0.006226], [7.353687, 4.375697, 2.071324], [4.363876, -1.411092, 2.105206], [4.355432, 1.43375, 2.109689], [7.311651, -1.44871, 1.996446], [4.437214, 7.327895, 2.091921], [8.780308, 5.985809, 4.090762], [5.944617, 0.116812, 4.110083], [11.60216, 5.740984, 4.102777], [5.959876, 5.752591, 4.106936], [2.934601, 0.010979, 4.449441], [8.516318, 4.911231, 14.716333], [5.010769, 0.344622, 14.71665], [7.248052, -1.501055, 14.72035], [9.587637, -3.163205, 14.717669], [6.138047, 6.707427, 15.07684], [10.507498, 5.245206, 12.638513], [7.06184, 0.586153, 12.74038], [6.442352, 4.714732, 12.740643], [2.917792, -0.03872, 12.727422], [5.218487, -1.732893, 12.739604], [6.726782, 2.637025, 10.64032], [6.158515, 6.702387, 10.65724], [8.465649, 4.963313, 10.639034], [4.989945, 0.305919, 10.666828], [7.306022, -1.443266, 10.670699], [2.937847, 0.008941, 8.676685], [5.318595, -1.729704, 8.594309], [10.52916, 5.291036, 8.577104], [7.007952, 0.552209, 8.56252], [6.395457, 4.682556, 8.563053], [4.92481, 0.353885, 6.594573], [7.312495, -1.449547, 6.243757], [3.857689, 8.415102, 6.596186], [6.196563, 6.768112, 6.593872], [8.455271, 4.948615, 6.583341]]}, "relaxed_by_dft_angstrom": {"symbols": ["Au", "Au", "Au", "Au", "Au", "Au", "Au", "Au", "Au", "Au", "Au", "Au", "Au", "Au", "Au", "Au", "Au", "Au", "Au", "Au", "Au", "Au", "Au", "Au", "Na", "Au", "Au", "Au", "Au", "Au", "Au", "Au", "Au", "Au", "Au", "Au", "Au", "Au", "Au", "Au", "Au", "Au", "Au", "Au", "Au", "Au", "Au", "Au", "Au", "Au", "Au", "Au", "Au", "Au", "Au", "Au", "Au", "Au", "Au", "Au", "Au", "Au", "Au", "Au", "Au", "Au", "Au", "Au", "Au", "Au", "Au", "Au", "Au", "Au", "Au", "Au", "Au", "Au", "Au", "Au", "Au", "Au", "Au", "Au", "Au", "Au", "Au", "Au", "Au", "Au", "Au", "Au", "Au", "Au", "Au", "Au", "Au", "Au", "Au", "Au"], "cell": [[8.748961, -2.91632, 0.0], [2.91632, 8.748961, 0.0], [1.749792, -0.583264, 21.268301]], "positions": [[10.53345, 2.273561, 17.215415], [4.691414, 2.330358, 16.848628], [4.673795, 5.310388, 17.214728], [7.672222, 2.342309, 17.210323], [10.45855, -0.58601, 17.21214], [11.937756, 3.81289, 19.202521], [6.125807, 3.744887, 19.197334], [9.063801, 0.87716, 19.296733], [3.261023, 0.925903, 19.173021], [3.272004, 3.777496, 19.205447], [0.037228, 0.011905, -0.001872], [10.535023, -0.592896, 21.271665], [10.527764, 2.343847, 21.284758], [2.939549, 2.899055, 0.007268], [2.936501, 5.83741, 0.007206], [1.515851, 1.423745, 2.104332], [10.182431, 1.470621, 2.075871], [10.222922, 4.333759, 2.081892], [4.396475, 4.383951, 1.997179], [7.320675, 1.51146, 2.068475], [2.836772, 3.015795, 4.100936], [3.079523, 5.832678, 4.097125], [5.718333, 2.940053, 4.092025], [8.76055, -0.128348, 4.092368], [8.769314, 2.922766, 4.361874], [2.683621, 1.993241, 14.71926], [10.848366, 3.253417, 14.720781], [4.338616, 4.328677, 14.72488], [6.682379, 2.672447, 14.718784], [9.058995, 0.873771, 15.080396], [4.680027, 2.341962, 12.643118], [4.143412, 6.405063, 12.741172], [9.351883, -1.112425, 12.744519], [8.752004, 2.876929, 12.724957], [11.045004, 1.185281, 12.737369], [9.637343, -3.214359, 10.667188], [9.054693, 0.88028, 10.635588], [2.614648, 2.053568, 10.667768], [10.809445, 3.204789, 10.641809], [4.386575, 4.388831, 10.666222], [8.765993, 2.924953, 8.622957], [2.395364, 4.079322, 8.566818], [4.672813, 2.379, 8.604759], [4.110001, 6.381831, 8.591457], [9.30735, -1.171375, 8.592486], [10.780738, 3.248026, 6.584862], [4.394792, 4.383362, 6.244225], [6.750827, 2.603507, 6.58524], [9.091112, 0.910103, 6.583395], [2.595413, 2.002201, 6.589099], [4.701049, -0.656337, 17.200105], [10.519754, 5.24811, 16.849356], [7.602895, -0.523584, 17.208167], [1.828618, -0.570511, 17.207549], [7.533012, 5.230082, 17.20825], [6.111071, 0.88707, 19.182623], [9.048698, -2.081561, 19.199197], [6.143311, 6.714129, 19.27895], [9.082944, 3.832583, 19.198313], [9.107182, 6.681094, 19.179447], [5.845961, 2.922632, 0.007375], [7.613107, 5.262822, 21.263781], [4.695268, -0.577231, 21.269264], [8.768217, 5.841136, 0.014449], [5.829279, 0.001086, 7.2e-05], [7.358792, 4.375207, 2.077919], [4.363077, -1.413092, 2.10385], [4.360467, 1.431005, 2.106871], [7.315267, -1.448079, 1.996325], [4.433128, 7.326554, 2.09268], [8.786533, 5.980193, 4.09232], [5.946911, 0.112311, 4.102173], [11.606222, 5.741977, 4.097532], [5.959181, 5.755732, 4.102963], [2.937098, 0.008988, 4.446221], [8.518394, 4.911532, 14.719351], [5.017395, 0.341514, 14.715755], [7.254803, -1.501453, 14.720185], [9.592648, -3.162485, 14.714247], [6.1358, 6.704722, 15.079076], [10.506253, 5.246906, 12.639374], [7.062711, 0.582532, 12.737114], [6.443229, 4.713609, 12.740975], [2.919617, -0.042157, 12.730921], [5.219318, -1.735332, 12.738813], [6.728949, 2.634077, 10.643138], [6.152503, 6.703368, 10.656907], [8.461206, 4.961465, 10.642056], [4.987405, 0.30262, 10.666076], [7.305075, -1.44424, 10.666442], [2.934717, 0.00986, 8.671551], [5.30933, -1.731605, 8.594112], [10.524269, 5.298618, 8.576525], [7.007289, 0.546551, 8.563455], [6.388129, 4.68118, 8.564903], [4.926491, 0.353822, 6.587471], [7.311339, -1.449253, 6.240412], [3.856483, 8.416664, 6.59291], [6.193943, 6.76764, 6.591266], [8.445839, 4.942165, 6.583082]]}}, {"cell": "Σ5(100) twist boundary with one Na", "site": "in place of one Au, 0.1 Å from site 3, 12 neighbours at 2.86–3.09 Å and the next at 3.96", "energy_from_the_grain_eV": -0.075, "k_mesh": [4, 4, 2], "energy_eV": -1304672.9551608344, "stress_GPa": [[1.7773, 0.0144, -0.0558], [0.0144, 1.6734, -0.0924], [-0.0558, -0.0924, 0.1312]], "total_site_moment_bohr_magnetons": 0.0, "start_made_by": "relaxation in the learned potential PET-OMat", "start_angstrom": {"symbols": ["Au", "Au", "Au", "Au", "Au", "Au", "Au", "Au", "Au", "Au", "Au", "Au", "Au", "Au", "Au", "Au", "Au", "Au", "Au", "Au", "Au", "Au", "Au", "Au", "Au", "Au", "Au", "Au", "Au", "Au", "Au", "Au", "Au", "Au", "Au", "Au", "Au", "Au", "Au", "Au", "Au", "Au", "Au", "Au", "Au", "Au", "Au", "Au", "Au", "Au", "Au", "Au", "Au", "Au", "Au", "Au", "Au", "Au", "Au", "Au", "Au", "Au", "Au", "Au", "Au", "Au", "Au", "Au", "Au", "Na", "Au", "Au", "Au", "Au", "Au", "Au", "Au", "Au", "Au", "Au", "Au", "Au", "Au", "Au", "Au", "Au", "Au", "Au", "Au", "Au", "Au", "Au", "Au", "Au", "Au", "Au", "Au", "Au", "Au", "Au"], "cell": [[8.748961, -2.91632, 0.0], [2.91632, 8.748961, 0.0], [1.749792, -0.583264, 21.268301]], "positions": [[10.554867, 2.217773, 17.186364], [4.684327, 2.320373, 16.852551], [4.69475, 5.265936, 17.231533], [7.676877, 2.322989, 17.200966], [10.429591, -0.653041, 17.193489], [11.941417, 3.756235, 19.205888], [6.138866, 3.709676, 19.218424], [9.059676, 0.840685, 19.286098], [3.235297, 0.870696, 19.194905], [3.26332, 3.709562, 19.172817], [0.026215, -0.048021, 0.009685], [10.529913, -0.619328, 21.273133], [10.507763, 2.300389, 21.276066], [2.921369, 2.856226, 0.017062], [2.914452, 5.776999, 0.017572], [1.499249, 1.400006, 2.091269], [10.166512, 1.465566, 2.099052], [10.195104, 4.297702, 2.096708], [4.372391, 4.303879, 2.013649], [7.315013, 1.440404, 2.098692], [2.906103, 2.919028, 4.064059], [2.967657, 5.756699, 4.090217], [5.751992, 2.808011, 4.092482], [8.776749, -0.101319, 4.11256], [8.739722, 2.917207, 4.436482], [2.70338, 2.035507, 14.710295], [10.849138, 3.288348, 14.72421], [4.342948, 4.36528, 14.714981], [6.681532, 2.70662, 14.721619], [9.058188, 0.882759, 15.07149], [4.691751, 2.371286, 12.638618], [4.152319, 6.459092, 12.743901], [9.371048, -1.076777, 12.738459], [8.758489, 2.918653, 12.72181], [11.057664, 1.230576, 12.73198], [9.65348, -3.143349, 10.653097], [9.06946, 0.926537, 10.646049], [2.640571, 2.113166, 10.645669], [10.83106, 3.264006, 10.647741], [4.395233, 4.444241, 10.660081], [8.78303, 2.980911, 8.657283], [2.406801, 4.163992, 8.555721], [4.706277, 2.445837, 8.581283], [4.098308, 6.447148, 8.555536], [9.313251, -1.073128, 8.575668], [10.770098, 3.370071, 6.561971], [4.384108, 4.406622, 6.22398], [6.780118, 2.677356, 6.590436], [9.115322, 0.99558, 6.563067], [2.611867, 2.081626, 6.607391], [4.685085, -0.671745, 17.210448], [10.51589, 5.243373, 16.848684], [7.574766, -0.530749, 17.204584], [1.815256, -0.630298, 17.225271], [7.541895, 5.210026, 17.216499], [6.099718, 0.87366, 19.17696], [9.024929, -2.115782, 19.184973], [6.151607, 6.662298, 19.316539], [9.107114, 3.787784, 19.162173], [9.100987, 6.65598, 19.194909], [5.831342, 2.84639, 0.020657], [7.620345, 5.175638, 21.270666], [4.697702, -0.63273, 21.276354], [8.773567, 5.775575, 0.005779], [5.846721, -0.054225, 0.014575], [7.287353, 4.294633, 2.097395], [4.382574, -1.547544, 2.072723], [4.337445, 1.286506, 2.1184], [7.363073, -1.516647, 2.010907], [4.430941, 7.256588, 2.119388], [8.76412, 5.829447, 4.067862], [5.902119, -0.081809, 4.081578], [11.606522, 5.749715, 4.111743], [5.875816, 5.702431, 4.124854], [2.915003, 0.005642, 4.456788], [8.520197, 4.947178, 14.714548], [5.026117, 0.355724, 14.7308], [7.269764, -1.482399, 14.705246], [9.61568, -3.122461, 14.728341], [6.141482, 6.713978, 15.084561], [10.523579, 5.28664, 12.637893], [7.069609, 0.621317, 12.742652], [6.44671, 4.757207, 12.739101], [2.933311, 0.002008, 12.724089], [5.224203, -1.692069, 12.731187], [6.735055, 2.690391, 10.650002], [6.148998, 6.759032, 10.645525], [8.468705, 5.026471, 10.644258], [5.001295, 0.346485, 10.649634], [7.312775, -1.390286, 10.661218], [2.953234, 0.065424, 8.660966], [5.314903, -1.674565, 8.559659], [10.53524, 5.368737, 8.586158], [7.02105, 0.615801, 8.563385], [6.388117, 4.757141, 8.569555], [4.952912, 0.436682, 6.562588], [7.291572, -1.400836, 6.255594], [3.863589, 8.520001, 6.600166], [6.186591, 6.828876, 6.562731], [8.429097, 4.994871, 6.603755]]}, "relaxed_by_dft_angstrom": {"symbols": ["Au", "Au", "Au", "Au", "Au", "Au", "Au", "Au", "Au", "Au", "Au", "Au", "Au", "Au", "Au", "Au", "Au", "Au", "Au", "Au", "Au", "Au", "Au", "Au", "Au", "Au", "Au", "Au", "Au", "Au", "Au", "Au", "Au", "Au", "Au", "Au", "Au", "Au", "Au", "Au", "Au", "Au", "Au", "Au", "Au", "Au", "Au", "Au", "Au", "Au", "Au", "Au", "Au", "Au", "Au", "Au", "Au", "Au", "Au", "Au", "Au", "Au", "Au", "Au", "Au", "Au", "Au", "Au", "Au", "Na", "Au", "Au", "Au", "Au", "Au", "Au", "Au", "Au", "Au", "Au", "Au", "Au", "Au", "Au", "Au", "Au", "Au", "Au", "Au", "Au", "Au", "Au", "Au", "Au", "Au", "Au", "Au", "Au", "Au", "Au"], "cell": [[8.748961, -2.91632, 0.0], [2.91632, 8.748961, 0.0], [1.749792, -0.583264, 21.268301]], "positions": [[10.550951, 2.223823, 17.187873], [4.684279, 2.320591, 16.851302], [4.689482, 5.273329, 17.230515], [7.671484, 2.318231, 17.204168], [10.434652, -0.650176, 17.193106], [11.940352, 3.75772, 19.208665], [6.132491, 3.706407, 19.217451], [9.058455, 0.835872, 19.286271], [3.240079, 0.871483, 19.194581], [3.261317, 3.711631, 19.173631], [0.030497, -0.042106, 0.013045], [10.531646, -0.618227, 21.273189], [10.505646, 2.300051, 21.276803], [2.921659, 2.858809, 0.019677], [2.913988, 5.78566, 0.023988], [1.50529, 1.402853, 2.095143], [10.168147, 1.474089, 2.099566], [10.20023, 4.303864, 2.09749], [4.373079, 4.311697, 2.009025], [7.315601, 1.44268, 2.098566], [2.910563, 2.929278, 4.06501], [2.977085, 5.768842, 4.08563], [5.752725, 2.81585, 4.089444], [8.782796, -0.096133, 4.109494], [8.741221, 2.915412, 4.435492], [2.705422, 2.037727, 14.707895], [10.851417, 3.289762, 14.721852], [4.345887, 4.367794, 14.715775], [6.684232, 2.708548, 14.721667], [9.057758, 0.886855, 15.074012], [4.693436, 2.376978, 12.636829], [4.1521, 6.459587, 12.742619], [9.369789, -1.073694, 12.736719], [8.759139, 2.922663, 12.722066], [11.056956, 1.231141, 12.732294], [9.654091, -3.144944, 10.649471], [9.068673, 0.927576, 10.644758], [2.639234, 2.111982, 10.645121], [10.830256, 3.26548, 10.647167], [4.392882, 4.444295, 10.657816], [8.781442, 2.980555, 8.658347], [2.404417, 4.155301, 8.55559], [4.703585, 2.444169, 8.575622], [4.097585, 6.44189, 8.554331], [9.310469, -1.081813, 8.573442], [10.77078, 3.357741, 6.563269], [4.385516, 4.403725, 6.22282], [6.780191, 2.66304, 6.586473], [9.114769, 0.991202, 6.56763], [2.603276, 2.069561, 6.598466], [4.690198, -0.6768, 17.210949], [10.520023, 5.242844, 16.84866], [7.577533, -0.538046, 17.20749], [1.823165, -0.62552, 17.225301], [7.537389, 5.204935, 17.217238], [6.101523, 0.867394, 19.181404], [9.02403, -2.11865, 19.183277], [6.149603, 6.659679, 19.320272], [9.102557, 3.784881, 19.165835], [9.096685, 6.651211, 19.200742], [5.831501, 2.845542, 0.021743], [7.613436, 5.175669, 21.280342], [4.694647, -0.635926, 21.284242], [8.770349, 5.776062, 0.009062], [5.846571, -0.056476, 0.01744], [7.292958, 4.297619, 2.099824], [4.371799, -1.542031, 2.076842], [4.341473, 1.289438, 2.119222], [7.364008, -1.512888, 2.007037], [4.426677, 7.270483, 2.124553], [8.758315, 5.841282, 4.071005], [5.915278, -0.075393, 4.083119], [11.603935, 5.761679, 4.106118], [5.867758, 5.707526, 4.114203], [2.917555, -0.011218, 4.44686], [8.52422, 4.949239, 14.716425], [5.023832, 0.357014, 14.729646], [7.269205, -1.478189, 14.705275], [9.618282, -3.118321, 14.729397], [6.142738, 6.717256, 15.085562], [10.526828, 5.292065, 12.637213], [7.068734, 0.623792, 12.741299], [6.446739, 4.760264, 12.739664], [2.932516, 0.005747, 12.722431], [5.223368, -1.691626, 12.73204], [6.733386, 2.689368, 10.648927], [6.14666, 6.758766, 10.644297], [8.467672, 5.024646, 10.647705], [4.9973, 0.345828, 10.649948], [7.3103, -1.389737, 10.661858], [2.952968, 0.063684, 8.657243], [5.31305, -1.684485, 8.562563], [10.534958, 5.366499, 8.582743], [7.016988, 0.611293, 8.56571], [6.38678, 4.749135, 8.56814], [4.948207, 0.426176, 6.562599], [7.299071, -1.401143, 6.260498], [3.866795, 8.502209, 6.592084], [6.193769, 6.818096, 6.562203], [8.429965, 4.982273, 6.598954]]}}, {"cell": "Σ5(100) twist boundary with one Na", "site": "in place of one Au, 0.4 Å from site 1, with like sites only 2.70 Å apart, 11 neighbours at 2.75–3.21 Å and the next at 3.56", "energy_from_the_grain_eV": -0.013, "k_mesh": [4, 4, 2], "energy_eV": -1304672.8907528392, "stress_GPa": [[1.5253, -0.0488, -0.1394], [-0.0488, 1.4852, 0.3576], [-0.1394, 0.3576, -0.0395]], "total_site_moment_bohr_magnetons": 0.0, "start_made_by": "relaxation in the learned potential PET-OMat", "start_angstrom": {"symbols": ["Au", "Au", "Au", "Au", "Au", "Au", "Au", "Au", "Au", "Au", "Au", "Au", "Au", "Au", "Au", "Au", "Au", "Au", "Au", "Au", "Au", "Au", "Au", "Au", "Au", "Au", "Au", "Au", "Au", "Au", "Au", "Au", "Au", "Au", "Au", "Au", "Au", "Au", "Au", "Au", "Au", "Au", "Au", "Au", "Au", "Au", "Au", "Na", "Au", "Au", "Au", "Au", "Au", "Au", "Au", "Au", "Au", "Au", "Au", "Au", "Au", "Au", "Au", "Au", "Au", "Au", "Au", "Au", "Au", "Au", "Au", "Au", "Au", "Au", "Au", "Au", "Au", "Au", "Au", "Au", "Au", "Au", "Au", "Au", "Au", "Au", "Au", "Au", "Au", "Au", "Au", "Au", "Au", "Au", "Au", "Au", "Au", "Au", "Au", "Au"], "cell": [[8.748961, -2.91632, 0.0], [2.91632, 8.748961, 0.0], [1.749792, -0.583264, 21.268301]], "positions": [[10.482366, 2.358945, 17.247531], [4.687287, 2.356757, 16.864913], [4.633166, 5.400822, 17.174079], [7.64685, 2.456489, 17.210514], [10.445427, -0.479175, 17.216539], [11.916666, 3.945822, 19.174141], [6.082402, 3.876608, 19.193864], [9.010496, 0.984955, 19.294616], [3.213905, 1.051093, 19.199303], [3.241967, 3.907891, 19.21075], [0.003129, 0.189877, -0.002078], [10.475324, -0.410158, 21.290215], [10.483994, 2.502336, 21.275467], [2.871405, 3.071404, 0.016094], [2.869097, 6.026029, -0.009942], [1.43411, 1.693296, 2.119439], [10.14619, 1.705616, 2.114002], [10.224959, 4.581786, 2.08216], [4.277368, 4.590812, 1.974976], [7.229164, 1.692213, 2.051343], [2.750101, 3.19418, 4.188014], [3.034289, 6.113887, 4.105299], [5.670753, 3.123322, 3.973451], [8.602092, 0.28262, 4.085421], [8.836834, 3.182696, 4.310265], [2.6972, 1.869103, 14.770082], [10.886928, 3.13241, 14.708764], [4.387434, 4.230668, 14.736296], [6.694799, 2.531888, 14.693769], [9.071979, 0.837068, 15.065808], [4.705808, 2.20904, 12.640304], [4.185298, 6.267462, 12.742646], [9.380554, -1.243201, 12.762697], [8.789352, 2.741784, 12.716127], [11.090312, 1.02949, 12.752876], [9.665684, -3.369152, 10.675567], [9.121926, 0.707722, 10.622304], [2.658678, 1.877444, 10.684141], [10.865173, 3.037899, 10.671828], [4.453107, 4.225878, 10.654363], [8.793569, 2.752349, 8.615148], [2.512082, 3.884819, 8.616514], [4.791172, 2.134255, 8.58321], [4.104845, 6.22948, 8.576051], [9.388208, -1.366729, 8.559666], [10.71602, 3.125325, 6.578215], [4.358862, 4.317091, 6.237119], [6.836698, 2.298615, 6.350249], [9.354856, 0.695186, 6.629247], [2.834789, 1.822509, 6.563567], [4.667742, -0.565158, 17.240225], [10.520174, 5.270081, 16.867612], [7.556812, -0.430855, 17.174748], [1.833771, -0.456804, 17.208972], [7.531228, 5.339714, 17.210815], [6.077026, 1.021312, 19.181744], [9.011393, -1.952218, 19.18901], [6.121113, 6.809286, 19.284946], [9.041238, 3.95429, 19.209569], [9.090362, 6.80913, 19.202126], [5.787557, 3.085145, 0.013071], [7.586158, 5.395243, 21.290226], [4.651964, -0.424957, 21.263222], [8.747939, 5.987333, 0.008015], [5.783836, 0.16477, 0.016159], [7.357101, 4.538213, 2.088951], [4.345616, -1.281357, 2.089577], [4.235278, 1.599688, 2.095609], [7.256008, -1.266004, 2.034334], [4.396088, 7.552352, 2.071962], [8.739052, 6.109477, 4.171571], [5.784288, 0.267435, 4.090764], [11.659086, 6.101424, 4.090975], [5.845489, 5.910927, 4.032644], [2.917905, 0.032449, 4.417743], [8.527175, 4.768892, 14.760044], [5.048953, 0.232026, 14.7036], [7.275666, -1.598145, 14.743888], [9.590719, -3.290688, 14.709901], [6.155647, 6.671989, 15.074724], [10.522998, 5.117507, 12.662266], [7.095367, 0.437252, 12.717297], [6.477771, 4.563372, 12.727468], [2.943835, -0.158358, 12.751385], [5.237556, -1.890605, 12.765917], [6.777796, 2.433182, 10.619672], [6.167097, 6.549419, 10.670172], [8.500529, 4.782125, 10.660806], [5.021796, 0.112852, 10.675061], [7.353686, -1.610009, 10.684973], [2.946117, -0.168378, 8.669665], [5.328131, -1.96167, 8.665979], [10.570002, 5.136941, 8.590364], [7.09579, 0.362869, 8.543142], [6.4309, 4.42753, 8.54255], [4.956511, -0.040249, 6.64696], [7.418373, -1.403439, 6.240955], [3.869264, 8.248138, 6.514974], [6.152902, 6.486711, 6.642929], [8.496812, 4.863107, 6.58215]]}, "relaxed_by_dft_angstrom": {"symbols": ["Au", "Au", "Au", "Au", "Au", "Au", "Au", "Au", "Au", "Au", "Au", "Au", "Au", "Au", "Au", "Au", "Au", "Au", "Au", "Au", "Au", "Au", "Au", "Au", "Au", "Au", "Au", "Au", "Au", "Au", "Au", "Au", "Au", "Au", "Au", "Au", "Au", "Au", "Au", "Au", "Au", "Au", "Au", "Au", "Au", "Au", "Au", "Na", "Au", "Au", "Au", "Au", "Au", "Au", "Au", "Au", "Au", "Au", "Au", "Au", "Au", "Au", "Au", "Au", "Au", "Au", "Au", "Au", "Au", "Au", "Au", "Au", "Au", "Au", "Au", "Au", "Au", "Au", "Au", "Au", "Au", "Au", "Au", "Au", "Au", "Au", "Au", "Au", "Au", "Au", "Au", "Au", "Au", "Au", "Au", "Au", "Au", "Au", "Au", "Au"], "cell": [[8.748961, -2.91632, 0.0], [2.91632, 8.748961, 0.0], [1.749792, -0.583264, 21.268301]], "positions": [[10.481736, 2.365924, 17.247479], [4.685775, 2.361991, 16.862318], [4.629495, 5.40284, 17.175601], [7.647916, 2.467671, 17.21337], [10.441643, -0.473666, 17.215778], [11.911474, 3.953503, 19.176924], [6.082315, 3.884567, 19.195939], [9.00568, 0.997432, 19.296996], [3.215175, 1.057603, 19.199222], [3.237743, 3.909607, 19.208421], [-0.006025, 0.187045, -0.000224], [10.480212, -0.414019, 21.28924], [10.484429, 2.501073, 21.273366], [2.878663, 3.066982, 0.01567], [2.866806, 6.014923, -0.003282], [1.445678, 1.666246, 2.117081], [10.148225, 1.678861, 2.112528], [10.216783, 4.559838, 2.086652], [4.289343, 4.575825, 1.982188], [7.249908, 1.686506, 2.059103], [2.790892, 3.161243, 4.177304], [3.022622, 6.077692, 4.103766], [5.708033, 3.126894, 3.993039], [8.637625, 0.23543, 4.091614], [8.818265, 3.159199, 4.306509], [2.699012, 1.865982, 14.766776], [10.891596, 3.127611, 14.707626], [4.388109, 4.229224, 14.735012], [6.6922, 2.530843, 14.700115], [9.072612, 0.832278, 15.062888], [4.705577, 2.203862, 12.640471], [4.186623, 6.265906, 12.73887], [9.384449, -1.244867, 12.753747], [8.787752, 2.730992, 12.728707], [11.0944, 1.027424, 12.74671], [9.668479, -3.366345, 10.674075], [9.115074, 0.713342, 10.623391], [2.658688, 1.877387, 10.675808], [10.8617, 3.043037, 10.669145], [4.453036, 4.230543, 10.660597], [8.782686, 2.758349, 8.620187], [2.506229, 3.898856, 8.619522], [4.790996, 2.157191, 8.580734], [4.10786, 6.230207, 8.571426], [9.377099, -1.357037, 8.559274], [10.713369, 3.133196, 6.581115], [4.374562, 4.303793, 6.248118], [6.839915, 2.298507, 6.363748], [9.33464, 0.714628, 6.638128], [2.80902, 1.827515, 6.578352], [4.657515, -0.557379, 17.240591], [10.517413, 5.281799, 16.864257], [7.55084, -0.427091, 17.175647], [1.824673, -0.449668, 17.209104], [7.525224, 5.34964, 17.214543], [6.077782, 1.026473, 19.183095], [9.007887, -1.940148, 19.191728], [6.106857, 6.820666, 19.288049], [9.041971, 3.964738, 19.212225], [9.080591, 6.817332, 19.20528], [5.790202, 3.083614, 0.020219], [7.579682, 5.398109, 21.287703], [4.650606, -0.421511, 21.266468], [8.743215, 5.990278, 0.013358], [5.787532, 0.163647, 0.01981], [7.352934, 4.539919, 2.087119], [4.337895, -1.278356, 2.090938], [4.261802, 1.595982, 2.102383], [7.258029, -1.274284, 2.030648], [4.387212, 7.538412, 2.070137], [8.727558, 6.108701, 4.162902], [5.819581, 0.266105, 4.094763], [11.635125, 6.066357, 4.090724], [5.831741, 5.920973, 4.035568], [2.914791, 0.064207, 4.396781], [8.532692, 4.767493, 14.766549], [5.05776, 0.22637, 14.703912], [7.286207, -1.596074, 14.736564], [9.591777, -3.290811, 14.706572], [6.15608, 6.667394, 15.06862], [10.523349, 5.110139, 12.658232], [7.092913, 0.434841, 12.711661], [6.482552, 4.56326, 12.7364], [2.949588, -0.165594, 12.752734], [5.245469, -1.8933, 12.758248], [6.773181, 2.443336, 10.627733], [6.170114, 6.551745, 10.666122], [8.497233, 4.785296, 10.661569], [5.017211, 0.118365, 10.666443], [7.35278, -1.610309, 10.677424], [2.945005, -0.166077, 8.667136], [5.334602, -1.95144, 8.64827], [10.56923, 5.139706, 8.589561], [7.080591, 0.372219, 8.538824], [6.431196, 4.441159, 8.542735], [4.941743, -0.002989, 6.634236], [7.406825, -1.414316, 6.240467], [3.880103, 8.246669, 6.51426], [6.173605, 6.49907, 6.634236], [8.493733, 4.853514, 6.574672]]}}], "run_times": ["r²SCAN equation of state in the DFT code (1 atoms): 14 s on 16 vCPUs (Intel Xeon).", "vibrations with the learned potential PET-OMat (108 atoms): 68 s on 16 vCPUs (Intel Xeon).", "search for sites, and vibrations, with the learned potential PET-OMat, 4 runs (96 to 108 atoms): 78 to 325 s each on 16 vCPUs (AMD EPYC).", "r²SCAN relaxation, 7 runs (96 to 108 atoms): 155 to 398 s each on 16 vCPUs (AMD EPYC, Intel Xeon).", "search for the boundary's structure with the learned potential PET-OMat, 3 runs (96 to 100 atoms): 54 to 71 s each on 16 vCPUs (AMD EPYC, Intel Xeon).", "r²SCAN relaxation, 7 runs (96 to 100 atoms): 173 to 531 s each on 60 vCPUs (AMD EPYC)."]}